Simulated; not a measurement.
{"material": "Ir in Cu at 750 K", "family": "solutes at the grain boundaries of a chip's metals", "design": {"metal": "Cu", "solute": "Ir", "kelvin": 750}, "subject": "A solute's segregation to high-angle grain boundaries of a metal", "method": "The DFT code: r²SCAN with PAW at 420 eV and Gaussian smearing of 0.2 eV, extrapolated to none, with spin where the host is Ni, and a starting spin on solutes that may keep one. One solute lies in a cube of 108 atoms, or at one of three high-angle boundaries in a periodic bicrystal of 88 to 100. The learned potential PET-OMat (or PET-MAD, for O and F in Ni) picks up to four sites at each, and DFT relaxes them. The boundaries' widths, the harmonic vibrations and the thermal expansion come from such a potential. White and Coghlan's isotherm combines the sites. Each energy is corrected, from DFT's stress, for the strain that the cell would release if the grain could swell or the boundary widen. The boundary's stiffness is the potential's.", "check_against_measurements": {"summary": "Fourteen pairs, eleven in Cu or Ni and one each in Al, Pt and Nb, were compared with tracer diffusion, Auger spectra, microanalysis and boundary energies (among them Divinski and co-workers' on Ag, Bi, Ge and Ni in Cu), whose methods can differ by 0.3 eV, and by 0.9 for Fe in Cu. The change between two solutes, which was tested only in Cu and Ni, was 0.28 eV off, against 0.46 for predicting no change (in Cu alone, 0.27 against 0.34), with 17 of 18 large changes in the right direction, and our values were on average 0.2 eV too strong, and up to 0.5, or 0.7 for Co in Nb, a metal that isn't offered because one of our boundaries in it is unsound. The measured values were about 0.6 of ours, so the error grows with the strength, and none stronger than −1.1 eV was checked outside Fe. In Fe, which isn't offered, ten pairs did worse than predicting no change (0.55 against 0.35). Six more pairs, whose measurements are probably only bounds, came out 0.2 to 0.7 eV stronger than those, and nothing checks a solute in Ag, the deepest site or the added volume. The clean boundaries' energies, which the reports print, failed a check against hot metals (0.92 J/m² in Cu, against 0.63).", "properties": {"free energy of segregation to the boundaries": {"bar": "missed, with an error in a change of 0.28 eV on the fourteen pairs that we picked after seeing the measurements and before calculating, which is just at the bar and beats the 0.46 of predicting no change, and of 0.47 eV, with 12 of 18 large changes in the right direction, under the rules as first written, where predicting no change gives 0.39", "least_change_taken_as_resolved": "0.55 eV"}}, "failed": {"a clean boundary's energy": "an error in a change of 0.60 in the logarithm, against a bar of 0.30 and 0.50 for predicting no change"}}, "limits": "Three ordered boundaries stand for a polycrystal's. The sites fill independently, so solutes neither attract nor repel one another, beyond their own images 7 to 10 Å away. Whether the solute would dissolve or precipitate isn't tested. A site is set aside if the boundary rebuilds around it and stays so without the solute. In the small cell one grain can slide about 1 Å towards a solute. Such sites are kept, and their number is rough. A solute with no preference comes out near −0.05 eV, since the sites that are counted can make several monolayers. A solute with spin starts from one state in each cell, and no lower one is sought. In test cells of non-magnetic metals, of which only Cu's had a grain boundary, other starts lowered none by more than 0.13 eV, except Co in Au (0.7 eV).", "values": [{"property": "volume that one dissolved atom adds", "value": 3.794, "unit": "Å³"}, {"property": "free energy of segregation to the boundaries", "value": -0.123, "unit": "eV"}, {"property": "segregation energy at the deepest site that was calculated", "value": -0.261, "unit": "eV"}], "free_energy_of_segregation_eV_by_kelvin": {"400": -0.128, "500": -0.125, "600": -0.123, "700": -0.122, "800": -0.123, "900": -0.124}, "report": "Cu is fcc here, with a = 3.577 Å and a bulk modulus of 163 GPa.\nIn the grain, Ir (in place of one Cu, 12 neighbours at 2.56 Å and the next at 3.59) changes the volume by +3.79 Å³, or +33% of one Cu atom's. The learned potential PET-OMat relaxed that cell, and r²SCAN's forces on it were too small to ask for a further step.\nThe energy to move one Ir from the grain to each site, without vibrations, so that a negative one attracts it. The learned potential PET-OMat picked and first relaxed these sites, and r²SCAN in the DFT code relaxed them further wherever its forces asked for that. A site's number names a place in that clean boundary, and is the same for every solute in this metal. Its count can take in other sites that are nearly alike.\n  Σ5(210) tilt, clean 1.04 J/m² at 0 K:\n    -0.26 eV, counted as 7.0 sites/nm² (in place of one Cu, 0.0 Å from site 3, 12 neighbours at 2.62–2.68 Å and the next at 3.55)\n    -0.10 eV, counted as 14.0 sites/nm² (in place of one Cu, 0.0 Å from site 5, with like sites only 2.50 Å apart, 12 neighbours at 2.47–2.62 Å and the next at 3.52)\n    -0.08 eV, counted as 14.0 sites/nm² (in place of one Cu, 0.1 Å from site 2, 11 neighbours at 2.50–2.65 Å and the next at 3.28)\n  Σ9(221) tilt, clean 0.86 J/m² at 0 K:\n    -0.06 eV, counted as 10.4 sites/nm² (in place of one Cu, 0.0 Å from site 5, with like sites only 2.53 Å apart, 12 neighbours at 2.53–2.97 Å and the next at 3.45)\n    -0.01 eV, counted as 5.2 sites/nm² (in place of one Cu, 0.0 Å from site 11, with like sites only 2.51 Å apart, 12 neighbours at 2.55–2.59 Å and the next at 3.55)\n    +0.03 eV, counted as 15.6 sites/nm² (in place of one Cu, 0.0 Å from site 11, with like sites only 2.51 Å apart, 12 neighbours at 2.55–2.59 Å and the next at 3.51)\n  Σ5(100) twist, clean 0.87 J/m² at 0 K:\n    -0.22 eV, counted as 6.3 sites/nm² (in place of one Cu, 0.0 Å from site 2, 12 neighbours at 2.62–2.64 Å and the next at 3.53)\n    -0.11 eV, counted as 25.0 sites/nm² (in place of one Cu, 0.0 Å from site 3, with like sites only 2.49 Å apart, 12 neighbours at 2.52–2.64 Å and the next at 3.52)\n    -0.05 eV, counted as 6.3 sites/nm² (in place of one Cu, 0.0 Å from site 4, 12 neighbours at 2.54–2.57 Å and the next at 3.48)\nTo the three boundaries together, at 750 K and a quarter of a monolayer, the free energy of segregation is -0.12 eV. It would be -0.17 without the vibrations and thermal expansion, which are the learned potential's, on the structures that it relaxed.", "cells": [{"cell": "clean grain", "dft_version": "0.2.0", "k_mesh": [6, 6, 6], "energy_eV": -716173.368090774, "stress_GPa": [[-0.0239, 0.0, -0.0], [0.0, -0.0239, -0.0], [-0.0, -0.0, -0.0239]], "total_site_moment_bohr_magnetons": 0.0, "start_made_by": "the ideal lattice", "start_angstrom": {"symbols": ["Cu", "Cu", "Cu", "Cu", "Cu", "Cu", "Cu", "Cu", "Cu", "Cu", "Cu", "Cu", "Cu", "Cu", "Cu", "Cu", "Cu", "Cu", "Cu", "Cu", "Cu", "Cu", "Cu", "Cu", "Cu", "Cu", "Cu", "Cu", "Cu", "Cu", "Cu", "Cu", "Cu", "Cu", "Cu", "Cu", "Cu", "Cu", "Cu", "Cu", "Cu", "Cu", "Cu", "Cu", "Cu", "Cu", "Cu", "Cu", "Cu", "Cu", "Cu", "Cu", "Cu", "Cu", "Cu", "Cu", "Cu", "Cu", "Cu", "Cu", "Cu", "Cu", "Cu", "Cu", "Cu", "Cu", "Cu", "Cu", "Cu", "Cu", "Cu", "Cu", "Cu", "Cu", "Cu", "Cu", "Cu", "Cu", "Cu", "Cu", "Cu", "Cu", "Cu", "Cu", "Cu", "Cu", "Cu", "Cu", "Cu", "Cu", "Cu", "Cu", "Cu", "Cu", "Cu", "Cu", "Cu", "Cu", "Cu", "Cu", "Cu", "Cu", "Cu", "Cu", "Cu", "Cu", "Cu", "Cu"], "cell": [[10.7304, 0.0, 0.0], [0.0, 10.7304, 0.0], [0.0, 0.0, 10.7304]], "positions": [[0.0, 0.0, 0.0], [0.0, 1.7884, 1.7884], [1.7884, 0.0, 1.7884], [1.7884, 1.7884, 0.0], [0.0, 0.0, 3.5768], [0.0, 1.7884, 5.3652], [1.7884, 0.0, 5.3652], [1.7884, 1.7884, 3.5768], [0.0, 0.0, 7.1536], [0.0, 1.7884, 8.942], [1.7884, 0.0, 8.942], [1.7884, 1.7884, 7.1536], [0.0, 3.5768, 0.0], [0.0, 5.3652, 1.7884], [1.7884, 3.5768, 1.7884], [1.7884, 5.3652, 0.0], [0.0, 3.5768, 3.5768], [0.0, 5.3652, 5.3652], [1.7884, 3.5768, 5.3652], [1.7884, 5.3652, 3.5768], [0.0, 3.5768, 7.1536], [0.0, 5.3652, 8.942], [1.7884, 3.5768, 8.942], [1.7884, 5.3652, 7.1536], [0.0, 7.1536, 0.0], [0.0, 8.942, 1.7884], [1.7884, 7.1536, 1.7884], [1.7884, 8.942, 0.0], [0.0, 7.1536, 3.5768], [0.0, 8.942, 5.3652], [1.7884, 7.1536, 5.3652], [1.7884, 8.942, 3.5768], [0.0, 7.1536, 7.1536], [0.0, 8.942, 8.942], [1.7884, 7.1536, 8.942], [1.7884, 8.942, 7.1536], [3.5768, 0.0, 0.0], [3.5768, 1.7884, 1.7884], [5.3652, 0.0, 1.7884], [5.3652, 1.7884, 0.0], [3.5768, 0.0, 3.5768], [3.5768, 1.7884, 5.3652], [5.3652, 0.0, 5.3652], [5.3652, 1.7884, 3.5768], [3.5768, 0.0, 7.1536], [3.5768, 1.7884, 8.942], [5.3652, 0.0, 8.942], [5.3652, 1.7884, 7.1536], [3.5768, 3.5768, 0.0], [3.5768, 5.3652, 1.7884], [5.3652, 3.5768, 1.7884], [5.3652, 5.3652, 0.0], [3.5768, 3.5768, 3.5768], [3.5768, 5.3652, 5.3652], [5.3652, 3.5768, 5.3652], [5.3652, 5.3652, 3.5768], [3.5768, 3.5768, 7.1536], [3.5768, 5.3652, 8.942], [5.3652, 3.5768, 8.942], [5.3652, 5.3652, 7.1536], [3.5768, 7.1536, 0.0], [3.5768, 8.942, 1.7884], [5.3652, 7.1536, 1.7884], [5.3652, 8.942, 0.0], [3.5768, 7.1536, 3.5768], [3.5768, 8.942, 5.3652], [5.3652, 7.1536, 5.3652], [5.3652, 8.942, 3.5768], [3.5768, 7.1536, 7.1536], [3.5768, 8.942, 8.942], [5.3652, 7.1536, 8.942], [5.3652, 8.942, 7.1536], [7.1536, 0.0, 0.0], [7.1536, 1.7884, 1.7884], [8.942, 0.0, 1.7884], [8.942, 1.7884, 0.0], [7.1536, 0.0, 3.5768], [7.1536, 1.7884, 5.3652], [8.942, 0.0, 5.3652], [8.942, 1.7884, 3.5768], [7.1536, 0.0, 7.1536], [7.1536, 1.7884, 8.942], [8.942, 0.0, 8.942], [8.942, 1.7884, 7.1536], [7.1536, 3.5768, 0.0], [7.1536, 5.3652, 1.7884], [8.942, 3.5768, 1.7884], [8.942, 5.3652, 0.0], [7.1536, 3.5768, 3.5768], [7.1536, 5.3652, 5.3652], [8.942, 3.5768, 5.3652], [8.942, 5.3652, 3.5768], [7.1536, 3.5768, 7.1536], [7.1536, 5.3652, 8.942], [8.942, 3.5768, 8.942], [8.942, 5.3652, 7.1536], [7.1536, 7.1536, 0.0], [7.1536, 8.942, 1.7884], [8.942, 7.1536, 1.7884], [8.942, 8.942, 0.0], [7.1536, 7.1536, 3.5768], [7.1536, 8.942, 5.3652], [8.942, 7.1536, 5.3652], [8.942, 8.942, 3.5768], [7.1536, 7.1536, 7.1536], [7.1536, 8.942, 8.942], [8.942, 7.1536, 8.942], [8.942, 8.942, 7.1536]]}, "relaxed_by_dft_angstrom": {"symbols": ["Cu", "Cu", "Cu", "Cu", "Cu", "Cu", "Cu", "Cu", "Cu", "Cu", "Cu", "Cu", "Cu", "Cu", "Cu", "Cu", "Cu", "Cu", "Cu", "Cu", "Cu", "Cu", "Cu", "Cu", "Cu", "Cu", "Cu", "Cu", "Cu", "Cu", "Cu", "Cu", "Cu", "Cu", "Cu", "Cu", "Cu", "Cu", "Cu", "Cu", "Cu", "Cu", "Cu", "Cu", "Cu", "Cu", "Cu", "Cu", "Cu", "Cu", "Cu", "Cu", "Cu", "Cu", "Cu", "Cu", "Cu", "Cu", "Cu", "Cu", "Cu", "Cu", "Cu", "Cu", "Cu", "Cu", "Cu", "Cu", "Cu", "Cu", "Cu", "Cu", "Cu", "Cu", "Cu", "Cu", "Cu", "Cu", "Cu", "Cu", "Cu", "Cu", "Cu", "Cu", "Cu", "Cu", "Cu", "Cu", "Cu", "Cu", "Cu", "Cu", "Cu", "Cu", "Cu", "Cu", "Cu", "Cu", "Cu", "Cu", "Cu", "Cu", "Cu", "Cu", "Cu", "Cu", "Cu", "Cu"], "cell": [[10.7304, 0.0, 0.0], [0.0, 10.7304, 0.0], [0.0, 0.0, 10.7304]], "positions": [[-0.0, -0.0, -0.0], [-0.0, 1.7884, 1.7884], [1.7884, -0.0, 1.7884], [1.7884, 1.7884, -0.0], [-0.0, -0.0, 3.5768], [-0.0, 1.7884, 5.3652], [1.7884, -0.0, 5.3652], [1.7884, 1.7884, 3.5768], [-0.0, -0.0, 7.1536], [-0.0, 1.7884, 8.942], [1.7884, -0.0, 8.942], [1.7884, 1.7884, 7.1536], [-0.0, 3.5768, -0.0], [-0.0, 5.3652, 1.7884], [1.7884, 3.5768, 1.7884], [1.7884, 5.3652, -0.0], [-0.0, 3.5768, 3.5768], [-0.0, 5.3652, 5.3652], [1.7884, 3.5768, 5.3652], [1.7884, 5.3652, 3.5768], [-0.0, 3.5768, 7.1536], [-0.0, 5.3652, 8.942], [1.7884, 3.5768, 8.942], [1.7884, 5.3652, 7.1536], [-0.0, 7.1536, -0.0], [-0.0, 8.942, 1.7884], [1.7884, 7.1536, 1.7884], [1.7884, 8.942, -0.0], [-0.0, 7.1536, 3.5768], [-0.0, 8.942, 5.3652], [1.7884, 7.1536, 5.3652], [1.7884, 8.942, 3.5768], [-0.0, 7.1536, 7.1536], [-0.0, 8.942, 8.942], [1.7884, 7.1536, 8.942], [1.7884, 8.942, 7.1536], [3.5768, -0.0, -0.0], [3.5768, 1.7884, 1.7884], [5.3652, -0.0, 1.7884], [5.3652, 1.7884, -0.0], [3.5768, -0.0, 3.5768], [3.5768, 1.7884, 5.3652], [5.3652, -0.0, 5.3652], [5.3652, 1.7884, 3.5768], [3.5768, -0.0, 7.1536], [3.5768, 1.7884, 8.942], [5.3652, -0.0, 8.942], [5.3652, 1.7884, 7.1536], [3.5768, 3.5768, -0.0], [3.5768, 5.3652, 1.7884], [5.3652, 3.5768, 1.7884], [5.3652, 5.3652, -0.0], [3.5768, 3.5768, 3.5768], [3.5768, 5.3652, 5.3652], [5.3652, 3.5768, 5.3652], [5.3652, 5.3652, 3.5768], [3.5768, 3.5768, 7.1536], [3.5768, 5.3652, 8.942], [5.3652, 3.5768, 8.942], [5.3652, 5.3652, 7.1536], [3.5768, 7.1536, -0.0], [3.5768, 8.942, 1.7884], [5.3652, 7.1536, 1.7884], [5.3652, 8.942, -0.0], [3.5768, 7.1536, 3.5768], [3.5768, 8.942, 5.3652], [5.3652, 7.1536, 5.3652], [5.3652, 8.942, 3.5768], [3.5768, 7.1536, 7.1536], [3.5768, 8.942, 8.942], [5.3652, 7.1536, 8.942], [5.3652, 8.942, 7.1536], [7.1536, -0.0, -0.0], [7.1536, 1.7884, 1.7884], [8.942, -0.0, 1.7884], [8.942, 1.7884, -0.0], [7.1536, -0.0, 3.5768], [7.1536, 1.7884, 5.3652], [8.942, -0.0, 5.3652], [8.942, 1.7884, 3.5768], [7.1536, -0.0, 7.1536], [7.1536, 1.7884, 8.942], [8.942, -0.0, 8.942], [8.942, 1.7884, 7.1536], [7.1536, 3.5768, -0.0], [7.1536, 5.3652, 1.7884], [8.942, 3.5768, 1.7884], [8.942, 5.3652, -0.0], [7.1536, 3.5768, 3.5768], [7.1536, 5.3652, 5.3652], [8.942, 3.5768, 5.3652], [8.942, 5.3652, 3.5768], [7.1536, 3.5768, 7.1536], [7.1536, 5.3652, 8.942], [8.942, 3.5768, 8.942], [8.942, 5.3652, 7.1536], [7.1536, 7.1536, -0.0], [7.1536, 8.942, 1.7884], [8.942, 7.1536, 1.7884], [8.942, 8.942, -0.0], [7.1536, 7.1536, 3.5768], [7.1536, 8.942, 5.3652], [8.942, 7.1536, 5.3652], [8.942, 8.942, 3.5768], [7.1536, 7.1536, 7.1536], [7.1536, 8.942, 8.942], [8.942, 7.1536, 8.942], [8.942, 8.942, 7.1536]]}}, {"cell": "grain with one Ir", "site": "in place of one Cu, 12 neighbours at 2.56 Å and the next at 3.59", "energy_from_the_grain_eV": 0.0, "k_mesh": [6, 6, 6], "energy_eV": -721490.5828290965, "stress_GPa": [[-0.525, -0.0, -0.0], [-0.0, -0.525, -0.0], [-0.0, -0.0, -0.525]], "total_site_moment_bohr_magnetons": 0.0, "start_made_by": "relaxation in the learned potential PET-OMat", "start_angstrom": {"symbols": ["Ir", "Cu", "Cu", "Cu", "Cu", "Cu", "Cu", "Cu", "Cu", "Cu", "Cu", "Cu", "Cu", "Cu", "Cu", "Cu", "Cu", "Cu", "Cu", "Cu", "Cu", "Cu", "Cu", "Cu", "Cu", "Cu", "Cu", "Cu", "Cu", "Cu", "Cu", "Cu", "Cu", "Cu", "Cu", "Cu", "Cu", "Cu", "Cu", "Cu", "Cu", "Cu", "Cu", "Cu", "Cu", "Cu", "Cu", "Cu", "Cu", "Cu", "Cu", "Cu", "Cu", "Cu", "Cu", "Cu", "Cu", "Cu", "Cu", "Cu", "Cu", "Cu", "Cu", "Cu", "Cu", "Cu", "Cu", "Cu", "Cu", "Cu", "Cu", "Cu", "Cu", "Cu", "Cu", "Cu", "Cu", "Cu", "Cu", "Cu", "Cu", "Cu", "Cu", "Cu", "Cu", "Cu", "Cu", "Cu", "Cu", "Cu", "Cu", "Cu", "Cu", "Cu", "Cu", "Cu", "Cu", "Cu", "Cu", "Cu", "Cu", "Cu", "Cu", "Cu", "Cu", "Cu", "Cu", "Cu"], "cell": [[10.7304, 0.0, 0.0], [0.0, 10.7304, 0.0], [0.0, 0.0, 10.7304]], "positions": [[0.001142, 0.002503, 0.005775], [0.001142, 1.813051, 1.816323], [1.811689, 0.002503, 1.816323], [1.811689, 1.813051, 0.005775], [0.001142, 0.002503, 3.592929], [0.001142, 1.7944, 5.370975], [1.793038, 0.002503, 5.370975], [1.794113, 1.795475, 3.590825], [0.001142, 0.002503, 7.149021], [0.001142, 1.813051, 8.925627], [1.811689, 0.002503, 8.925627], [1.794113, 1.795475, 7.151125], [0.001142, 3.589657, 0.005775], [0.001142, 5.367703, 1.797672], [1.794113, 3.587553, 1.798747], [1.793038, 5.367703, 0.005775], [0.001142, 3.583115, 3.586387], [0.001142, 5.367703, 5.370975], [1.791576, 3.58279, 5.370975], [1.791576, 5.367703, 3.586062], [0.001142, 3.583115, 7.155563], [0.001142, 5.367703, 8.944278], [1.794113, 3.587553, 8.943203], [1.791576, 5.367703, 7.155889], [0.001142, 7.145749, 0.005775], [0.001142, 8.922355, 1.816323], [1.794113, 7.147853, 1.798747], [1.811689, 8.922355, 0.005775], [0.001142, 7.152291, 3.586387], [0.001142, 8.941006, 5.370975], [1.791576, 7.152617, 5.370975], [1.794113, 8.939931, 3.590825], [0.001142, 7.152291, 7.155563], [0.001142, 8.922355, 8.925627], [1.794113, 7.147853, 8.943203], [1.794113, 8.939931, 7.151125], [3.588295, 0.002503, 0.005775], [3.586192, 1.795475, 1.798747], [5.366342, 0.002503, 1.797672], [5.366342, 1.7944, 0.005775], [3.581753, 0.002503, 3.586387], [3.581428, 1.792937, 5.370975], [5.366342, 0.002503, 5.370975], [5.366342, 1.792937, 3.586062], [3.581753, 0.002503, 7.155563], [3.586192, 1.795475, 8.943203], [5.366342, 0.002503, 8.944278], [5.366342, 1.792937, 7.155889], [3.581753, 3.583115, 0.005775], [3.581428, 5.367703, 1.796209], [5.366342, 3.58279, 1.796209], [5.366342, 5.367703, 0.005775], [3.580531, 3.581892, 3.585164], [3.579877, 5.367703, 5.370975], [5.366342, 3.581239, 5.370975], [5.366342, 5.367703, 3.584511], [3.580531, 3.581892, 7.156786], [3.581428, 5.367703, 8.945741], [5.366342, 3.58279, 8.945741], [5.366342, 5.367703, 7.157439], [3.581753, 7.152291, 0.005775], [3.586192, 8.939931, 1.798747], [5.366342, 7.152617, 1.796209], [5.366342, 8.941006, 0.005775], [3.580531, 7.153514, 3.585164], [3.581428, 8.942469, 5.370975], [5.366342, 7.154167, 5.370975], [5.366342, 8.942469, 3.586062], [3.580531, 7.153514, 7.156786], [3.586192, 8.939931, 8.943203], [5.366342, 7.152617, 8.945741], [5.366342, 8.942469, 7.155889], [7.144388, 0.002503, 0.005775], [7.146491, 1.795475, 1.798747], [8.920994, 0.002503, 1.816323], [8.920994, 1.813051, 0.005775], [7.15093, 0.002503, 3.586387], [7.151255, 1.792937, 5.370975], [8.939645, 0.002503, 5.370975], [8.93857, 1.795475, 3.590825], [7.15093, 0.002503, 7.155563], [7.146491, 1.795475, 8.943203], [8.920994, 0.002503, 8.925627], [8.93857, 1.795475, 7.151125], [7.15093, 3.583115, 0.005775], [7.151255, 5.367703, 1.796209], [8.93857, 3.587553, 1.798747], [8.939645, 5.367703, 0.005775], [7.152153, 3.581892, 3.585164], [7.152806, 5.367703, 5.370975], [8.941108, 3.58279, 5.370975], [8.941108, 5.367703, 3.586062], [7.152153, 3.581892, 7.156786], [7.151255, 5.367703, 8.945741], [8.93857, 3.587553, 8.943203], [8.941108, 5.367703, 7.155889], [7.15093, 7.152291, 0.005775], [7.146491, 8.939931, 1.798747], [8.93857, 7.147853, 1.798747], [8.920994, 8.922355, 0.005775], [7.152153, 7.153514, 3.585164], [7.151255, 8.942469, 5.370975], [8.941108, 7.152617, 5.370975], [8.93857, 8.939931, 3.590825], [7.152153, 7.153514, 7.156786], [7.146491, 8.939931, 8.943203], [8.93857, 7.147853, 8.943203], [8.93857, 8.939931, 7.151125]]}, "relaxed_by_dft_angstrom": {"symbols": ["Ir", "Cu", "Cu", "Cu", "Cu", "Cu", "Cu", "Cu", "Cu", "Cu", "Cu", "Cu", "Cu", "Cu", "Cu", "Cu", "Cu", "Cu", "Cu", "Cu", "Cu", "Cu", "Cu", "Cu", "Cu", "Cu", "Cu", "Cu", "Cu", "Cu", "Cu", "Cu", "Cu", "Cu", "Cu", "Cu", "Cu", "Cu", "Cu", "Cu", "Cu", "Cu", "Cu", "Cu", "Cu", "Cu", "Cu", "Cu", "Cu", "Cu", "Cu", "Cu", "Cu", "Cu", "Cu", "Cu", "Cu", "Cu", "Cu", "Cu", "Cu", "Cu", "Cu", "Cu", "Cu", "Cu", "Cu", "Cu", "Cu", "Cu", "Cu", "Cu", "Cu", "Cu", "Cu", "Cu", "Cu", "Cu", "Cu", "Cu", "Cu", "Cu", "Cu", "Cu", "Cu", "Cu", "Cu", "Cu", "Cu", "Cu", "Cu", "Cu", "Cu", "Cu", "Cu", "Cu", "Cu", "Cu", "Cu", "Cu", "Cu", "Cu", "Cu", "Cu", "Cu", "Cu", "Cu", "Cu"], "cell": [[10.7304, 0.0, 0.0], [0.0, 10.7304, 0.0], [0.0, 0.0, 10.7304]], "positions": [[0.001142, 0.002503, 0.005775], [0.001142, 1.813051, 1.816323], [1.81169, 0.002503, 1.816323], [1.81169, 1.813051, 0.005775], [0.001142, 0.002503, 3.592929], [0.001142, 1.7944, 5.370975], [1.793039, 0.002503, 5.370975], [1.794114, 1.795475, 3.590825], [0.001142, 0.002503, 7.149021], [0.001142, 1.813051, 8.925627], [1.81169, 0.002503, 8.925627], [1.794114, 1.795475, 7.151125], [0.001142, 3.589657, 0.005775], [0.001142, 5.367703, 1.797672], [1.794114, 3.587553, 1.798747], [1.793039, 5.367703, 0.005775], [0.001142, 3.583115, 3.586387], [0.001142, 5.367703, 5.370975], [1.791576, 3.58279, 5.370975], [1.791576, 5.367703, 3.586062], [0.001142, 3.583115, 7.155563], [0.001142, 5.367703, 8.944278], [1.794114, 3.587553, 8.943203], [1.791576, 5.367703, 7.155889], [0.001142, 7.145749, 0.005775], [0.001142, 8.922355, 1.816323], [1.794114, 7.147853, 1.798747], [1.81169, 8.922355, 0.005775], [0.001142, 7.152291, 3.586387], [0.001142, 8.941006, 5.370975], [1.791576, 7.152617, 5.370975], [1.794114, 8.939931, 3.590825], [0.001142, 7.152291, 7.155563], [0.001142, 8.922355, 8.925627], [1.794114, 7.147853, 8.943203], [1.794114, 8.939931, 7.151125], [3.588296, 0.002503, 0.005775], [3.586192, 1.795475, 1.798747], [5.366342, 0.002503, 1.797672], [5.366342, 1.7944, 0.005775], [3.581754, 0.002503, 3.586387], [3.581428, 1.792937, 5.370975], [5.366342, 0.002503, 5.370975], [5.366342, 1.792937, 3.586062], [3.581754, 0.002503, 7.155563], [3.586192, 1.795475, 8.943203], [5.366342, 0.002503, 8.944278], [5.366342, 1.792937, 7.155889], [3.581754, 3.583115, 0.005775], [3.581428, 5.367703, 1.796209], [5.366342, 3.58279, 1.796209], [5.366342, 5.367703, 0.005775], [3.580531, 3.581892, 3.585164], [3.579878, 5.367703, 5.370975], [5.366342, 3.581239, 5.370975], [5.366342, 5.367703, 3.584511], [3.580531, 3.581892, 7.156786], [3.581428, 5.367703, 8.945741], [5.366342, 3.58279, 8.945741], [5.366342, 5.367703, 7.157439], [3.581754, 7.152291, 0.005775], [3.586192, 8.939931, 1.798747], [5.366342, 7.152617, 1.796209], [5.366342, 8.941006, 0.005775], [3.580531, 7.153514, 3.585164], [3.581428, 8.942469, 5.370975], [5.366342, 7.154167, 5.370975], [5.366342, 8.942469, 3.586062], [3.580531, 7.153514, 7.156786], [3.586192, 8.939931, 8.943203], [5.366342, 7.152617, 8.945741], [5.366342, 8.942469, 7.155889], [7.144388, 0.002503, 0.005775], [7.146492, 1.795475, 1.798747], [8.920994, 0.002503, 1.816323], [8.920994, 1.813051, 0.005775], [7.15093, 0.002503, 3.586387], [7.151255, 1.792937, 5.370975], [8.939645, 0.002503, 5.370975], [8.93857, 1.795475, 3.590825], [7.15093, 0.002503, 7.155563], [7.146492, 1.795475, 8.943203], [8.920994, 0.002503, 8.925627], [8.93857, 1.795475, 7.151125], [7.15093, 3.583115, 0.005775], [7.151255, 5.367703, 1.796209], [8.93857, 3.587553, 1.798747], [8.939645, 5.367703, 0.005775], [7.152153, 3.581892, 3.585164], [7.152806, 5.367703, 5.370975], [8.941108, 3.58279, 5.370975], [8.941108, 5.367703, 3.586062], [7.152153, 3.581892, 7.156786], [7.151255, 5.367703, 8.945741], [8.93857, 3.587553, 8.943203], [8.941108, 5.367703, 7.155889], [7.15093, 7.152291, 0.005775], [7.146492, 8.939931, 1.798747], [8.93857, 7.147853, 1.798747], [8.920994, 8.922355, 0.005775], [7.152153, 7.153514, 3.585164], [7.151255, 8.942469, 5.370975], [8.941108, 7.152617, 5.370975], [8.93857, 8.939931, 3.590825], [7.152153, 7.153514, 7.156786], [7.146492, 8.939931, 8.943203], [8.93857, 7.147853, 8.943203], [8.93857, 8.939931, 7.151125]]}}, {"cell": "clean Σ5(210) tilt boundary", "dft_version": "0.2.0", "k_mesh": [5, 4, 2], "energy_eV": -583541.2245810655, "stress_GPa": [[1.6863, 0.0022, -0.0422], [0.0022, 2.2322, -0.0148], [-0.0422, -0.0148, 0.4077]], "total_site_moment_bohr_magnetons": 0.0, "start_made_by": "relaxation in the learned potential PET-OMat", "start_angstrom": {"symbols": ["Cu", "Cu", "Cu", "Cu", "Cu", "Cu", "Cu", "Cu", "Cu", "Cu", "Cu", "Cu", "Cu", "Cu", "Cu", "Cu", "Cu", "Cu", "Cu", "Cu", "Cu", "Cu", "Cu", "Cu", "Cu", "Cu", "Cu", "Cu", "Cu", "Cu", "Cu", "Cu", "Cu", "Cu", "Cu", "Cu", "Cu", "Cu", "Cu", "Cu", "Cu", "Cu", "Cu", "Cu", "Cu", "Cu", "Cu", "Cu", "Cu", "Cu", "Cu", "Cu", "Cu", "Cu", "Cu", "Cu", "Cu", "Cu", "Cu", "Cu", "Cu", "Cu", "Cu", "Cu", "Cu", "Cu", "Cu", "Cu", "Cu", "Cu", "Cu", "Cu", "Cu", "Cu", "Cu", "Cu", "Cu", "Cu", "Cu", "Cu", "Cu", "Cu", "Cu", "Cu", "Cu", "Cu", "Cu", "Cu"], "cell": [[7.1536, 0.0, 0.0], [0.0, 7.997968, -0.0], [1.758593, 0.866447, 18.300013]], "positions": [[3.562939, 0.94351, 14.136372], [5.345896, 2.512504, 15.267033], [3.558247, 4.099285, 15.811182], [3.557075, 1.659672, 16.693875], [5.344671, 3.305756, 17.542357], [7.162472, 0.019972, 0.011272], [1.796867, 1.599619, 0.7802], [3.584463, 3.245703, 1.628682], [3.583291, 0.806091, 2.511375], [1.795642, 2.392871, 3.055524], [1.790199, 7.960849, 4.186185], [5.35631, 2.478692, 12.999108], [3.5673, 4.066663, 12.468196], [3.568505, 1.630725, 11.571535], [5.35801, 3.269943, 10.727348], [1.781552, 0.850951, 9.980081], [3.570769, 2.452688, 9.161279], [5.359986, 4.054424, 8.342476], [1.783528, 1.635432, 7.595209], [3.573033, 3.27465, 6.751022], [3.574239, 0.838712, 5.854361], [1.785228, 2.426683, 5.32345], [5.351339, 4.942494, 14.136372], [7.134296, 6.511488, 15.267033], [5.346647, 8.098268, 15.811182], [5.345475, 5.658656, 16.693875], [7.133071, 7.30474, 17.542357], [1.797272, 4.018956, 0.011272], [3.585267, 5.598603, 0.7802], [5.372863, 7.244687, 1.628682], [5.371691, 4.805074, 2.511375], [3.584042, 6.391855, 3.055524], [3.578599, 3.961865, 4.186185], [7.14471, 6.477676, 12.999108], [5.3557, 8.065647, 12.468196], [5.356905, 5.629709, 11.571535], [7.14641, 7.268927, 10.727348], [3.569952, 4.849935, 9.980081], [5.359169, 6.451671, 9.161279], [7.148386, 8.053408, 8.342476], [3.571928, 5.634416, 7.595209], [5.361433, 7.273634, 6.751022], [5.362639, 4.837696, 5.854361], [3.573628, 6.425667, 5.32345], [7.139739, 0.94351, 14.136372], [1.769096, 2.512504, 15.267033], [7.135047, 4.099285, 15.811182], [7.133875, 1.659672, 16.693875], [1.767871, 3.305756, 17.542357], [3.585672, 0.019972, 0.011272], [5.373667, 1.599619, 0.7802], [7.161263, 3.245703, 1.628682], [7.160091, 0.806091, 2.511375], [5.372442, 2.392871, 3.055524], [5.366999, 7.960849, 4.186185], [1.77951, 2.478692, 12.999108], [7.1441, 4.066663, 12.468196], [7.145305, 1.630725, 11.571535], [1.78121, 3.269943, 10.727348], [5.358352, 0.850951, 9.980081], [7.147569, 2.452688, 9.161279], [1.783186, 4.054424, 8.342476], [5.360328, 1.635432, 7.595209], [7.149833, 3.27465, 6.751022], [7.151039, 0.838712, 5.854361], [5.362028, 2.426683, 5.32345], [1.774539, 4.942494, 14.136372], [3.557496, 6.511488, 15.267033], [1.769847, 8.098268, 15.811182], [1.768675, 5.658656, 16.693875], [3.556271, 7.30474, 17.542357], [5.374072, 4.018956, 0.011272], [7.162067, 5.598603, 0.7802], [1.796063, 7.244687, 1.628682], [1.794891, 4.805074, 2.511375], [7.160842, 6.391855, 3.055524], [7.155399, 3.961865, 4.186185], [3.56791, 6.477676, 12.999108], [1.7789, 8.065647, 12.468196], [1.780105, 5.629709, 11.571535], [3.56961, 7.268927, 10.727348], [7.146752, 4.849935, 9.980081], [1.782369, 6.451671, 9.161279], [3.571586, 8.053408, 8.342476], [7.148728, 5.634416, 7.595209], [1.784633, 7.273634, 6.751022], [1.785839, 4.837696, 5.854361], [7.150428, 6.425667, 5.32345]]}, "relaxed_by_dft_angstrom": {"symbols": ["Cu", "Cu", "Cu", "Cu", "Cu", "Cu", "Cu", "Cu", "Cu", "Cu", "Cu", "Cu", "Cu", "Cu", "Cu", "Cu", "Cu", "Cu", "Cu", "Cu", "Cu", "Cu", "Cu", "Cu", "Cu", "Cu", "Cu", "Cu", "Cu", "Cu", "Cu", "Cu", "Cu", "Cu", "Cu", "Cu", "Cu", "Cu", "Cu", "Cu", "Cu", "Cu", "Cu", "Cu", "Cu", "Cu", "Cu", "Cu", "Cu", "Cu", "Cu", "Cu", "Cu", "Cu", "Cu", "Cu", "Cu", "Cu", "Cu", "Cu", "Cu", "Cu", "Cu", "Cu", "Cu", "Cu", "Cu", "Cu", "Cu", "Cu", "Cu", "Cu", "Cu", "Cu", "Cu", "Cu", "Cu", "Cu", "Cu", "Cu", "Cu", "Cu", "Cu", "Cu", "Cu", "Cu", "Cu", "Cu"], "cell": [[7.1536, 0.0, 0.0], [0.0, 7.997968, 0.0], [1.758593, 0.866447, 18.300013]], "positions": [[3.562939, 0.94351, 14.136372], [5.345896, 2.512504, 15.267033], [3.558247, 4.099284, 15.811182], [3.557075, 1.659672, 16.693875], [5.344671, 3.305756, 17.542357], [7.162473, 0.019972, 0.011272], [1.796867, 1.599619, 0.7802], [3.584463, 3.245703, 1.628682], [3.583291, 0.806091, 2.511375], [1.795642, 2.392871, 3.055524], [1.790199, 7.960849, 4.186185], [5.35631, 2.478692, 12.999108], [3.5673, 4.066663, 12.468196], [3.568505, 1.630725, 11.571535], [5.35801, 3.269943, 10.727348], [1.781552, 0.850951, 9.980081], [3.570769, 2.452687, 9.161279], [5.359986, 4.054424, 8.342476], [1.783528, 1.635432, 7.595209], [3.573033, 3.27465, 6.751022], [3.574239, 0.838712, 5.854361], [1.785228, 2.426683, 5.32345], [5.351339, 4.942494, 14.136372], [7.134296, 6.511488, 15.267033], [5.346647, 8.098268, 15.811182], [5.345475, 5.658656, 16.693875], [7.133071, 7.30474, 17.542357], [1.797273, 4.018956, 0.011272], [3.585267, 5.598603, 0.7802], [5.372863, 7.244687, 1.628682], [5.371691, 4.805075, 2.511375], [3.584042, 6.391855, 3.055524], [3.578599, 3.961865, 4.186185], [7.14471, 6.477676, 12.999108], [5.3557, 8.065647, 12.468196], [5.356905, 5.629709, 11.571535], [7.14641, 7.268927, 10.727348], [3.569952, 4.849935, 9.980081], [5.359169, 6.451672, 9.161279], [7.148386, 8.053408, 8.342476], [3.571928, 5.634416, 7.595209], [5.361433, 7.273634, 6.751022], [5.362639, 4.837696, 5.854361], [3.573628, 6.425667, 5.32345], [7.139739, 0.94351, 14.136372], [1.769096, 2.512504, 15.267033], [7.135047, 4.099284, 15.811182], [7.133875, 1.659672, 16.693875], [1.767871, 3.305756, 17.542357], [3.585673, 0.019972, 0.011272], [5.373667, 1.599619, 0.7802], [7.161263, 3.245703, 1.628682], [7.160091, 0.806091, 2.511375], [5.372442, 2.392871, 3.055524], [5.366999, 7.960849, 4.186185], [1.77951, 2.478692, 12.999108], [7.1441, 4.066663, 12.468196], [7.145305, 1.630725, 11.571535], [1.78121, 3.269943, 10.727348], [5.358352, 0.850951, 9.980081], [7.147569, 2.452687, 9.161279], [1.783186, 4.054424, 8.342476], [5.360328, 1.635432, 7.595209], [7.149833, 3.27465, 6.751022], [7.151039, 0.838712, 5.854361], [5.362028, 2.426683, 5.32345], [1.774539, 4.942494, 14.136372], [3.557496, 6.511488, 15.267033], [1.769847, 8.098268, 15.811182], [1.768675, 5.658656, 16.693875], [3.556271, 7.30474, 17.542357], [5.374073, 4.018956, 0.011272], [7.162067, 5.598603, 0.7802], [1.796063, 7.244687, 1.628682], [1.794891, 4.805075, 2.511375], [7.160842, 6.391855, 3.055524], [7.155399, 3.961865, 4.186185], [3.56791, 6.477676, 12.999108], [1.7789, 8.065647, 12.468196], [1.780105, 5.629709, 11.571535], [3.56961, 7.268927, 10.727348], [7.146752, 4.849935, 9.980081], [1.782369, 6.451672, 9.161279], [3.571586, 8.053408, 8.342476], [7.148728, 5.634416, 7.595209], [1.784633, 7.273634, 6.751022], [1.785839, 4.837696, 5.854361], [7.150428, 6.425667, 5.32345]]}}, {"cell": "Σ5(210) tilt boundary with one Ir", "site": "in place of one Cu, 0.0 Å from site 3, 12 neighbours at 2.62–2.68 Å and the next at 3.55", "energy_from_the_grain_eV": -0.261, "k_mesh": [5, 4, 2], "energy_eV": -588858.7032843968, "stress_GPa": [[1.4061, -0.0029, -0.0429], [-0.0029, 2.1784, 0.0515], [-0.0429, 0.0515, 0.0262]], "total_site_moment_bohr_magnetons": 0.0, "start_made_by": "relaxation in the learned potential PET-OMat", "start_angstrom": {"symbols": ["Cu", "Cu", "Cu", "Cu", "Cu", "Cu", "Cu", "Cu", "Cu", "Cu", "Cu", "Cu", "Cu", "Cu", "Cu", "Cu", "Cu", "Cu", "Cu", "Cu", "Cu", "Cu", "Cu", "Cu", "Cu", "Cu", "Cu", "Cu", "Cu", "Cu", "Cu", "Cu", "Cu", "Cu", "Cu", "Cu", "Cu", "Cu", "Cu", "Cu", "Cu", "Cu", "Cu", "Cu", "Cu", "Cu", "Cu", "Cu", "Cu", "Cu", "Cu", "Cu", "Cu", "Cu", "Cu", "Cu", "Cu", "Cu", "Cu", "Cu", "Cu", "Cu", "Cu", "Cu", "Cu", "Cu", "Cu", "Cu", "Cu", "Cu", "Cu", "Cu", "Cu", "Cu", "Cu", "Cu", "Ir", "Cu", "Cu", "Cu", "Cu", "Cu", "Cu", "Cu", "Cu", "Cu", "Cu", "Cu"], "cell": [[7.1536, 0.0, 0.0], [0.0, 7.997968, 0.0], [1.758593, 0.866447, 18.300013]], "positions": [[3.564504, 0.944006, 14.14287], [5.346093, 2.50873, 15.270406], [3.55873, 4.097378, 15.805311], [3.556224, 1.662611, 16.69798], [5.344088, 3.307768, 17.538454], [7.161871, 0.025704, 0.015483], [1.794653, 1.604614, 0.782176], [3.583069, 3.239959, 1.619685], [3.581553, 0.823147, 2.507177], [1.794576, 2.403832, 3.059389], [1.79754, 7.972645, 4.191253], [5.357733, 2.48069, 13.005551], [3.566595, 4.067784, 12.478233], [3.568322, 1.630884, 11.582731], [5.358461, 3.270809, 10.739281], [1.781518, 0.852208, 9.990422], [3.571074, 2.451359, 9.178845], [5.35907, 4.055138, 8.36125], [1.783316, 1.634865, 7.607132], [3.573766, 3.262254, 6.773027], [3.574999, 0.84731, 5.872593], [1.78953, 2.427439, 5.333019], [5.352311, 4.94355, 14.139033], [7.133693, 6.512852, 15.270774], [5.345693, 8.097412, 15.818226], [5.34508, 5.659629, 16.693394], [7.131121, 7.309698, 17.544386], [1.797406, 4.022033, 0.00284], [3.583998, 5.604598, 0.782267], [5.377304, 7.255106, 1.631658], [5.345322, 4.816928, 2.484987], [3.583181, 6.417425, 3.05833], [3.579769, 3.986801, 4.19145], [7.144198, 6.479964, 13.003848], [5.355574, 8.067231, 12.475158], [5.356759, 5.631738, 11.578557], [7.146888, 7.271415, 10.734592], [3.570243, 4.851387, 9.992026], [5.357942, 6.454781, 9.170081], [7.148995, 8.056301, 8.350262], [3.572467, 5.63639, 7.603104], [5.369457, 7.277229, 6.756865], [5.33721, 4.84189, 5.891821], [3.574257, 6.444656, 5.330048], [7.138904, 0.941821, 14.142679], [1.768522, 2.51073, 15.273343], [7.134068, 4.097897, 15.805513], [7.133789, 1.661945, 16.69758], [1.766975, 3.31053, 17.547324], [3.585009, 0.023765, 0.014291], [5.37398, 1.604188, 0.781726], [7.160076, 3.255608, 1.626166], [7.159722, 0.800091, 2.526769], [5.370748, 2.402065, 3.058495], [5.360021, 7.972699, 4.191159], [1.778372, 2.479483, 13.007327], [7.145357, 4.068985, 12.472967], [7.145902, 1.631729, 11.579465], [1.781114, 3.270784, 10.739575], [5.359326, 0.852393, 9.990273], [7.148022, 2.454948, 9.168268], [1.785263, 4.055401, 8.36092], [5.361739, 1.634813, 7.606653], [7.150762, 3.276227, 6.767329], [7.15209, 0.824413, 5.848946], [5.360369, 2.428194, 5.332584], [1.773891, 4.944435, 14.141846], [3.557154, 6.511925, 15.271235], [1.769917, 8.098617, 15.815533], [1.767982, 5.658212, 16.692495], [3.557086, 7.309841, 17.544541], [5.37233, 4.022193, 0.002889], [7.161463, 5.606621, 0.768153], [1.789652, 7.254888, 1.6318], [1.81902, 4.817422, 2.486868], [7.159362, 6.373852, 3.057923], [7.154479, 3.9647, 4.194536], [3.568499, 6.479695, 13.004715], [1.779357, 8.067116, 12.47759], [1.780769, 5.631958, 11.5797], [3.569742, 7.270981, 10.734932], [7.147258, 4.851431, 9.991312], [1.7845, 6.454655, 9.170204], [3.572185, 8.052879, 8.351129], [7.14937, 5.639819, 7.616809], [1.778027, 7.277448, 6.756587], [1.812557, 4.841604, 5.890432], [7.151327, 6.394516, 5.325152]]}, "relaxed_by_dft_angstrom": {"symbols": ["Cu", "Cu", "Cu", "Cu", "Cu", "Cu", "Cu", "Cu", "Cu", "Cu", "Cu", "Cu", "Cu", "Cu", "Cu", "Cu", "Cu", "Cu", "Cu", "Cu", "Cu", "Cu", "Cu", "Cu", "Cu", "Cu", "Cu", "Cu", "Cu", "Cu", "Cu", "Cu", "Cu", "Cu", "Cu", "Cu", "Cu", "Cu", "Cu", "Cu", "Cu", "Cu", "Cu", "Cu", "Cu", "Cu", "Cu", "Cu", "Cu", "Cu", "Cu", "Cu", "Cu", "Cu", "Cu", "Cu", "Cu", "Cu", "Cu", "Cu", "Cu", "Cu", "Cu", "Cu", "Cu", "Cu", "Cu", "Cu", "Cu", "Cu", "Cu", "Cu", "Cu", "Cu", "Cu", "Cu", "Ir", "Cu", "Cu", "Cu", "Cu", "Cu", "Cu", "Cu", "Cu", "Cu", "Cu", "Cu"], "cell": [[7.1536, 0.0, 0.0], [0.0, 7.997968, 0.0], [1.758593, 0.866447, 18.300013]], "positions": [[3.565024, 0.936354, 14.143793], [5.345654, 2.501829, 15.267799], [3.557952, 4.091506, 15.815488], [3.555225, 1.660881, 16.699456], [5.344674, 3.303509, 17.536475], [7.161385, 0.026713, 0.016279], [1.794011, 1.609057, 0.782701], [3.583103, 3.242908, 1.618619], [3.581326, 0.828027, 2.495342], [1.794432, 2.410391, 3.060389], [1.798571, 7.982037, 4.192286], [5.356742, 2.477907, 13.005932], [3.566978, 4.06535, 12.466615], [3.569195, 1.630119, 11.584767], [5.359619, 3.269034, 10.739248], [1.780651, 0.852487, 9.991336], [3.571411, 2.450621, 9.18058], [5.358508, 4.055757, 8.35922], [1.782739, 1.638107, 7.607651], [3.573853, 3.263765, 6.772386], [3.574963, 0.847963, 5.883013], [1.790255, 2.429449, 5.333158], [5.351214, 4.936506, 14.138526], [7.134077, 6.507218, 15.269094], [5.346287, 8.092835, 15.833146], [5.345632, 5.653686, 16.690825], [7.133626, 7.30748, 17.542609], [1.797249, 4.021894, 0.001681], [3.584602, 5.610024, 0.776617], [5.376848, 7.258959, 1.631648], [5.343476, 4.822711, 2.467504], [3.582487, 6.422696, 3.058735], [3.578169, 3.995066, 4.191384], [7.143721, 6.475225, 13.004809], [5.355597, 8.064144, 12.464966], [5.356807, 5.63037, 11.579522], [7.147115, 7.268221, 10.735479], [3.570598, 4.849554, 9.993376], [5.360212, 6.45555, 9.170451], [7.149134, 8.05618, 8.350138], [3.573217, 5.642419, 7.608199], [5.369646, 7.279748, 6.755036], [5.336393, 4.844274, 5.905749], [3.574026, 6.44552, 5.329184], [7.137854, 0.935217, 14.142294], [1.769937, 2.502768, 15.268577], [7.134988, 4.091985, 15.811781], [7.135684, 1.661281, 16.697709], [1.766847, 3.307795, 17.544025], [3.585298, 0.024814, 0.011327], [5.374383, 1.607999, 0.783485], [7.159027, 3.257328, 1.624073], [7.159132, 0.808011, 2.516772], [5.368344, 2.409324, 3.060747], [5.357141, 7.982668, 4.191134], [1.779555, 2.475515, 13.006618], [7.145346, 4.06563, 12.465893], [7.145405, 1.628981, 11.584665], [1.780562, 3.268464, 10.739678], [5.360169, 0.852588, 9.991313], [7.148177, 2.454833, 9.172159], [1.78607, 4.055763, 8.360134], [5.362993, 1.6377, 7.607945], [7.151054, 3.27483, 6.769996], [7.151274, 0.828187, 5.860104], [5.359753, 2.430207, 5.333955], [1.775868, 4.936689, 14.140897], [3.558161, 6.506745, 15.270644], [1.769817, 8.093213, 15.827933], [1.768173, 5.654223, 16.691014], [3.555245, 7.30672, 17.544181], [5.372433, 4.021263, -0.000106], [7.160237, 5.609596, 0.76773], [1.788874, 7.25913, 1.631737], [1.820225, 4.822725, 2.468573], [7.159051, 6.381785, 3.057395], [7.154762, 3.963592, 4.196203], [3.568838, 6.476413, 13.006438], [1.779709, 8.064047, 12.466555], [1.780871, 5.63055, 11.581774], [3.569725, 7.268575, 10.734277], [7.14735, 4.84974, 9.991619], [1.782295, 6.454276, 9.172377], [3.571922, 8.054401, 8.352744], [7.149721, 5.64148, 7.615644], [1.778079, 7.279243, 6.757146], [1.813692, 4.843985, 5.907234], [7.151764, 6.399337, 5.324108]]}}, {"cell": "Σ5(210) tilt boundary with one Ir", "site": "in place of one Cu, 0.0 Å from site 5, with like sites only 2.50 Å apart, 12 neighbours at 2.47–2.62 Å and the next at 3.52", "energy_from_the_grain_eV": -0.104, "k_mesh": [5, 4, 2], "energy_eV": -588858.5423869186, "stress_GPa": [[1.1088, -0.0038, -0.05], [-0.0038, 1.7333, 0.0855], [-0.05, 0.0855, -0.2181]], "total_site_moment_bohr_magnetons": 0.0, "start_made_by": "relaxation in the learned potential PET-OMat", "start_angstrom": {"symbols": ["Cu", "Cu", "Cu", "Cu", "Cu", "Cu", "Cu", "Cu", "Cu", "Cu", "Cu", "Cu", "Cu", "Cu", "Cu", "Cu", "Cu", "Cu", "Cu", "Cu", "Cu", "Cu", "Cu", "Cu", "Cu", "Cu", "Cu", "Cu", "Cu", "Cu", "Cu", "Cu", "Cu", "Cu", "Cu", "Cu", "Cu", "Cu", "Cu", "Cu", "Cu", "Cu", "Cu", "Cu", "Cu", "Cu", "Cu", "Cu", "Ir", "Cu", "Cu", "Cu", "Cu", "Cu", "Cu", "Cu", "Cu", "Cu", "Cu", "Cu", "Cu", "Cu", "Cu", "Cu", "Cu", "Cu", "Cu", "Cu", "Cu", "Cu", "Cu", "Cu", "Cu", "Cu", "Cu", "Cu", "Cu", "Cu", "Cu", "Cu", "Cu", "Cu", "Cu", "Cu", "Cu", "Cu", "Cu", "Cu"], "cell": [[7.1536, 0.0, 0.0], [0.0, 7.997968, 0.0], [1.758593, 0.866447, 18.300013]], "positions": [[3.569105, 0.939289, 14.122824], [5.34604, 2.51808, 15.264259], [3.558567, 4.107643, 15.799712], [3.563623, 1.648519, 16.684778], [5.345654, 3.305053, 17.546815], [7.162222, -0.005331, 0.028853], [1.817999, 1.5875, 0.81079], [3.584568, 3.248191, 1.651439], [3.583319, 0.794365, 2.507804], [1.808264, 2.383426, 3.07959], [1.796097, 7.962647, 4.199569], [5.355534, 2.482408, 12.996973], [3.56495, 4.0683, 12.467412], [3.574867, 1.63305, 11.564069], [5.357834, 3.275364, 10.72841], [1.781097, 0.856686, 9.985551], [3.571485, 2.459781, 9.163181], [5.359507, 4.062352, 8.347967], [1.78336, 1.642495, 7.604775], [3.573514, 3.284648, 6.760235], [3.57374, 0.850593, 5.862458], [1.782703, 2.438338, 5.34209], [5.350828, 4.937646, 14.141486], [7.121191, 6.52131, 15.262978], [5.345868, 8.107279, 15.818805], [5.345498, 5.660107, 16.700486], [7.129484, 7.302815, 17.547055], [1.818591, 4.035631, 0.039806], [3.585218, 5.602117, 0.798252], [5.374414, 7.231926, 1.645142], [5.367498, 4.803619, 2.546037], [3.583153, 6.390722, 3.073277], [3.578304, 3.963506, 4.210107], [7.139525, 6.477072, 12.99649], [5.354878, 8.067071, 12.459594], [5.356546, 5.631571, 11.569846], [7.146858, 7.2728, 10.72806], [3.570921, 4.856086, 9.981759], [5.359355, 6.458482, 9.164322], [7.149037, 8.060811, 8.346488], [3.572958, 5.643098, 7.602691], [5.361425, 7.284434, 6.759645], [5.364059, 4.849715, 5.862054], [3.574164, 6.437747, 5.337617], [7.134046, 0.93866, 14.122863], [1.76976, 2.491211, 15.213536], [7.135061, 4.108426, 15.798722], [7.128082, 1.64713, 16.683181], [1.767817, 3.305351, 17.545912], [3.586044, 0.011673, 0.01547], [5.353096, 1.586822, 0.810605], [7.161122, 3.253261, 1.683211], [7.160132, 0.800685, 2.54668], [5.359411, 2.383241, 3.079188], [5.362159, 7.961458, 4.199021], [1.779004, 2.470543, 12.96038], [7.145558, 4.068216, 12.468479], [7.137936, 1.632913, 11.564772], [1.780766, 3.279525, 10.713464], [5.358108, 0.854203, 9.978078], [7.146272, 2.459261, 9.16435], [1.783722, 4.064452, 8.34173], [5.360652, 1.64276, 7.603365], [7.149169, 3.285115, 6.762924], [7.151839, 0.8484, 5.859907], [5.364891, 2.43769, 5.341375], [1.774757, 4.964717, 14.120133], [3.571192, 6.519123, 15.263055], [1.77103, 8.085146, 15.794838], [1.768575, 5.70005, 16.690978], [3.559924, 7.302913, 17.546848], [5.353006, 4.036119, 0.040364], [7.162624, 5.600134, 0.797136], [1.794265, 7.232437, 1.644452], [1.798912, 4.803419, 2.543913], [7.161051, 6.385453, 3.071462], [7.156347, 3.959253, 4.200838], [3.571285, 6.476895, 12.996508], [1.778483, 8.063496, 12.469882], [1.779288, 5.633231, 11.570743], [3.56824, 7.272413, 10.728103], [7.145162, 4.855819, 9.981522], [1.781935, 6.457427, 9.165216], [3.570326, 8.060699, 8.347354], [7.147632, 5.643069, 7.601985], [1.784495, 7.283273, 6.760068], [1.784884, 4.850365, 5.861141], [7.150326, 6.438266, 5.336411]]}, "relaxed_by_dft_angstrom": {"symbols": ["Cu", "Cu", "Cu", "Cu", "Cu", "Cu", "Cu", "Cu", "Cu", "Cu", "Cu", "Cu", "Cu", "Cu", "Cu", "Cu", "Cu", "Cu", "Cu", "Cu", "Cu", "Cu", "Cu", "Cu", "Cu", "Cu", "Cu", "Cu", "Cu", "Cu", "Cu", "Cu", "Cu", "Cu", "Cu", "Cu", "Cu", "Cu", "Cu", "Cu", "Cu", "Cu", "Cu", "Cu", "Cu", "Cu", "Cu", "Cu", "Ir", "Cu", "Cu", "Cu", "Cu", "Cu", "Cu", "Cu", "Cu", "Cu", "Cu", "Cu", "Cu", "Cu", "Cu", "Cu", "Cu", "Cu", "Cu", "Cu", "Cu", "Cu", "Cu", "Cu", "Cu", "Cu", "Cu", "Cu", "Cu", "Cu", "Cu", "Cu", "Cu", "Cu", "Cu", "Cu", "Cu", "Cu", "Cu", "Cu"], "cell": [[7.1536, 0.0, 0.0], [0.0, 7.997968, 0.0], [1.758593, 0.866447, 18.300013]], "positions": [[3.568204, 0.933292, 14.122715], [5.346902, 2.513489, 15.262946], [3.558245, 4.102576, 15.802974], [3.567643, 1.644393, 16.683689], [5.344864, 3.302308, 17.546474], [7.162369, -0.010916, 0.03017], [1.820972, 1.590593, 0.812333], [3.584147, 3.251912, 1.652259], [3.58283, 0.799335, 2.507884], [1.807022, 2.392422, 3.07852], [1.790248, 7.971005, 4.201633], [5.356118, 2.479344, 12.99753], [3.565928, 4.068139, 12.455388], [3.575051, 1.6332, 11.56601], [5.357167, 3.276264, 10.729081], [1.781401, 0.85774, 9.985577], [3.571993, 2.460271, 9.164092], [5.35906, 4.061025, 8.345135], [1.783518, 1.6438, 7.606413], [3.573152, 3.283211, 6.757885], [3.573992, 0.850605, 5.876089], [1.783016, 2.435495, 5.338455], [5.351549, 4.93738, 14.135356], [7.126947, 6.512727, 15.262908], [5.346717, 8.096958, 15.827334], [5.346012, 5.651907, 16.696358], [7.126593, 7.300212, 17.547273], [1.821086, 4.035718, 0.039049], [3.585534, 5.605671, 0.798463], [5.3728, 7.236351, 1.64575], [5.369335, 4.810573, 2.535553], [3.582642, 6.394931, 3.074818], [3.577702, 3.97229, 4.209188], [7.141032, 6.476648, 12.998648], [5.354651, 8.065206, 12.449856], [5.356804, 5.636063, 11.569886], [7.147898, 7.271292, 10.726715], [3.570935, 4.858042, 9.980495], [5.359651, 6.459647, 9.162159], [7.149182, 8.059472, 8.345676], [3.573514, 5.644611, 7.600785], [5.362034, 7.283383, 6.756997], [5.362593, 4.849161, 5.872423], [3.574132, 6.441172, 5.33564], [7.135099, 0.930903, 14.123518], [1.770267, 2.483585, 15.212253], [7.135541, 4.102206, 15.802051], [7.124268, 1.644296, 16.683642], [1.768076, 3.30056, 17.546803], [3.585711, 0.014692, 0.016459], [5.349681, 1.590609, 0.812514], [7.160318, 3.258135, 1.686089], [7.160263, 0.80832, 2.52687], [5.359461, 2.39179, 3.079058], [5.366042, 7.971931, 4.200578], [1.778527, 2.467932, 12.963045], [7.145155, 4.068015, 12.453904], [7.138364, 1.631582, 11.567998], [1.781216, 3.278334, 10.714725], [5.357979, 0.854905, 9.980847], [7.145887, 2.45903, 9.167529], [1.784214, 4.062885, 8.340505], [5.360616, 1.642969, 7.605417], [7.14975, 3.282543, 6.763066], [7.151187, 0.848845, 5.875077], [5.365035, 2.436755, 5.338902], [1.77423, 4.953521, 14.115954], [3.565864, 6.512927, 15.262802], [1.770746, 8.086341, 15.81795], [1.769158, 5.699378, 16.696635], [3.563028, 7.299581, 17.548388], [5.350017, 4.035493, 0.03864], [7.160742, 5.597725, 0.798915], [1.79583, 7.236865, 1.645116], [1.7964, 4.811062, 2.532705], [7.160973, 6.396139, 3.072214], [7.156129, 3.966895, 4.205625], [3.570629, 6.476443, 12.998777], [1.779323, 8.061816, 12.457581], [1.77978, 5.63459, 11.571993], [3.567476, 7.271478, 10.72649], [7.145189, 4.856292, 9.980435], [1.781859, 6.456282, 9.162741], [3.570719, 8.059672, 8.346184], [7.147454, 5.6417, 7.600878], [1.784026, 7.28259, 6.758824], [1.785842, 4.849437, 5.872248], [7.150956, 6.437705, 5.335182]]}}, {"cell": "Σ5(210) tilt boundary with one Ir", "site": "in place of one Cu, 0.1 Å from site 2, 11 neighbours at 2.50–2.65 Å and the next at 3.28", "energy_from_the_grain_eV": -0.083, "k_mesh": [5, 4, 2], "energy_eV": -588858.5266221326, "stress_GPa": [[1.2672, -0.0019, -0.0537], [-0.0019, 1.8228, -0.0521], [-0.0537, -0.0521, 0.1004]], "total_site_moment_bohr_magnetons": 0.0, "start_made_by": "relaxation in the learned potential PET-OMat", "start_angstrom": {"symbols": ["Cu", "Cu", "Cu", "Cu", "Cu", "Cu", "Cu", "Cu", "Cu", "Cu", "Cu", "Cu", "Cu", "Cu", "Cu", "Cu", "Cu", "Cu", "Cu", "Cu", "Cu", "Cu", "Cu", "Cu", "Cu", "Cu", "Cu", "Cu", "Cu", "Cu", "Cu", "Cu", "Cu", "Cu", "Cu", "Cu", "Cu", "Cu", "Cu", "Cu", "Cu", "Cu", "Cu", "Cu", "Cu", "Cu", "Cu", "Cu", "Cu", "Cu", "Cu", "Cu", "Cu", "Cu", "Cu", "Cu", "Cu", "Cu", "Cu", "Cu", "Cu", "Cu", "Cu", "Cu", "Cu", "Cu", "Cu", "Cu", "Cu", "Cu", "Cu", "Cu", "Cu", "Cu", "Cu", "Cu", "Cu", "Cu", "Cu", "Cu", "Cu", "Cu", "Cu", "Cu", "Cu", "Cu", "Ir", "Cu"], "cell": [[7.1536, 0.0, 0.0], [0.0, 7.997968, 0.0], [1.758593, 0.866447, 18.300013]], "positions": [[3.564767, 0.942843, 14.144804], [5.345021, 2.503126, 15.27609], [3.557801, 4.090079, 15.818694], [3.556369, 1.65171, 16.700493], [5.345545, 3.299349, 17.546407], [7.162179, 0.011689, 0.012308], [1.796119, 1.593268, 0.779496], [3.581693, 3.240753, 1.626891], [3.583602, 0.802061, 2.505914], [1.795543, 2.381879, 3.051688], [1.790984, 7.966202, 4.188276], [5.356308, 2.487443, 13.010176], [3.567393, 4.074748, 12.475203], [3.56928, 1.638903, 11.586581], [5.358146, 3.281439, 10.741474], [1.781584, 0.862492, 9.997722], [3.568747, 2.46243, 9.181417], [5.359826, 4.065376, 8.363221], [1.78356, 1.632632, 7.614003], [3.584881, 3.262806, 6.767665], [3.583253, 0.849841, 5.870514], [1.785196, 2.390815, 5.322199], [5.350109, 4.939994, 14.144022], [7.133939, 6.501367, 15.274063], [5.346332, 8.088569, 15.81444], [5.344726, 5.650064, 16.698364], [7.133516, 7.297838, 17.545222], [1.796775, 4.014772, 0.021073], [3.583078, 5.592726, 0.781117], [5.373111, 7.239786, 1.63133], [5.37106, 4.798994, 2.496238], [3.585635, 6.38763, 3.052592], [3.595315, 3.956871, 4.184059], [7.145029, 6.485966, 13.007901], [5.35521, 8.072179, 12.474936], [5.357138, 5.638768, 11.582226], [7.146968, 7.278239, 10.738794], [3.567682, 4.863321, 9.989507], [5.359205, 6.461409, 9.172414], [7.150406, 8.067257, 8.360512], [3.579782, 5.652647, 7.600975], [5.361299, 7.301109, 6.78124], [5.363747, 4.834594, 5.879997], [3.630129, 6.465393, 5.31535], [7.138815, 0.941712, 14.144397], [1.770808, 2.502203, 15.271696], [7.135985, 4.089136, 15.81031], [7.134816, 1.650593, 16.696756], [1.766854, 3.299073, 17.54472], [3.586004, 0.011944, 0.012341], [5.373925, 1.591428, 0.780175], [7.162928, 3.239995, 1.626839], [7.15887, 0.802154, 2.508192], [5.371093, 2.3984, 3.05096], [5.366091, 7.9863, 4.183204], [1.779186, 2.490256, 13.003619], [7.144045, 4.075397, 12.477079], [7.144314, 1.638928, 11.586319], [1.780701, 3.284517, 10.726645], [5.358304, 0.861372, 9.995156], [7.149357, 2.462197, 9.181006], [1.783371, 4.067974, 8.332116], [5.360174, 1.656582, 7.613547], [7.137811, 3.262214, 6.767824], [7.141324, 0.84992, 5.870222], [5.361885, 2.42914, 5.321803], [1.776263, 4.941146, 14.140536], [3.558156, 6.501305, 15.273053], [1.770389, 8.088383, 15.811651], [1.769591, 5.650609, 16.697321], [3.556036, 7.298375, 17.544307], [5.374308, 4.011694, 0.008667], [7.163966, 5.592378, 0.781426], [1.795278, 7.237331, 1.629643], [1.794571, 4.799365, 2.537779], [7.15831, 6.386783, 3.053561], [7.138112, 3.955102, 4.182939], [3.567033, 6.484981, 13.007115], [1.779198, 8.075586, 12.479172], [1.779656, 5.638397, 11.579708], [3.568814, 7.278226, 10.738685], [7.148952, 4.863246, 9.989432], [1.782489, 6.467122, 9.171908], [3.569651, 8.067157, 8.360392], [7.141306, 5.652564, 7.601004], [1.784821, 7.299754, 6.741002], [1.785696, 4.865288, 5.824206], [7.094957, 6.466075, 5.315661]]}, "relaxed_by_dft_angstrom": {"symbols": ["Cu", "Cu", "Cu", "Cu", "Cu", "Cu", "Cu", "Cu", "Cu", "Cu", "Cu", "Cu", "Cu", "Cu", "Cu", "Cu", "Cu", "Cu", "Cu", "Cu", "Cu", "Cu", "Cu", "Cu", "Cu", "Cu", "Cu", "Cu", "Cu", "Cu", "Cu", "Cu", "Cu", "Cu", "Cu", "Cu", "Cu", "Cu", "Cu", "Cu", "Cu", "Cu", "Cu", "Cu", "Cu", "Cu", "Cu", "Cu", "Cu", "Cu", "Cu", "Cu", "Cu", "Cu", "Cu", "Cu", "Cu", "Cu", "Cu", "Cu", "Cu", "Cu", "Cu", "Cu", "Cu", "Cu", "Cu", "Cu", "Cu", "Cu", "Cu", "Cu", "Cu", "Cu", "Cu", "Cu", "Cu", "Cu", "Cu", "Cu", "Cu", "Cu", "Cu", "Cu", "Cu", "Cu", "Ir", "Cu"], "cell": [[7.1536, 0.0, 0.0], [0.0, 7.997968, 0.0], [1.758593, 0.866447, 18.300013]], "positions": [[3.566128, 0.934453, 14.145384], [5.345696, 2.49522, 15.277605], [3.557248, 4.08405, 15.829913], [3.557278, 1.648211, 16.700905], [5.343815, 3.298301, 17.548271], [7.162662, 0.010946, 0.011482], [1.796175, 1.595025, 0.780983], [3.579816, 3.244482, 1.628728], [3.582183, 0.806783, 2.493649], [1.794276, 2.387349, 3.055253], [1.790136, 7.968405, 4.187054], [5.356817, 2.484385, 13.013617], [3.567261, 4.071416, 12.466098], [3.568774, 1.636968, 11.588117], [5.357861, 3.277237, 10.743311], [1.781783, 0.863787, 9.996861], [3.568491, 2.464388, 9.180635], [5.360176, 4.067513, 8.36161], [1.783243, 1.639496, 7.613879], [3.583795, 3.26217, 6.769437], [3.58548, 0.853519, 5.880706], [1.78538, 2.390561, 5.321592], [5.351007, 4.933118, 14.143627], [7.134198, 6.494203, 15.271523], [5.346961, 8.082184, 15.824747], [5.344444, 5.647748, 16.696176], [7.133937, 7.294978, 17.54299], [1.79658, 4.016271, 0.022617], [3.58224, 5.594645, 0.782358], [5.372056, 7.24108, 1.629411], [5.371028, 4.80238, 2.481176], [3.587173, 6.39189, 3.054673], [3.6031, 3.96028, 4.183965], [7.14483, 6.480875, 13.007834], [5.355617, 8.069563, 12.461717], [5.356963, 5.63487, 11.584236], [7.148371, 7.275688, 10.737776], [3.567826, 4.86241, 9.98905], [5.359808, 6.46605, 9.175933], [7.152512, 8.068697, 8.356994], [3.578606, 5.658068, 7.603356], [5.361728, 7.301118, 6.780828], [5.361704, 4.838357, 5.902163], [3.635527, 6.472341, 5.313246], [7.137833, 0.931928, 14.14454], [1.771078, 2.493501, 15.272296], [7.136755, 4.082658, 15.824701], [7.134736, 1.648067, 16.697073], [1.769078, 3.297062, 17.546444], [3.585368, 0.010896, 0.011329], [5.373273, 1.595457, 0.777595], [7.164181, 3.243904, 1.628027], [7.159154, 0.807233, 2.493148], [5.3708, 2.403116, 3.050542], [5.366229, 7.999553, 4.180076], [1.778802, 2.48539, 13.006652], [7.144807, 4.072111, 12.466831], [7.145136, 1.636683, 11.588291], [1.781155, 3.283293, 10.728638], [5.358411, 0.862645, 9.996302], [7.150051, 2.464501, 9.181205], [1.783353, 4.073228, 8.329855], [5.360826, 1.656443, 7.614846], [7.138952, 3.262421, 6.769098], [7.13929, 0.852999, 5.877877], [5.362351, 2.43743, 5.321887], [1.775489, 4.933753, 14.140259], [3.55971, 6.495152, 15.272375], [1.770513, 8.082726, 15.823366], [1.770566, 5.648372, 16.693679], [3.555984, 7.294364, 17.54457], [5.374368, 4.01353, 0.005634], [7.164379, 5.593951, 0.781259], [1.795113, 7.23597, 1.631608], [1.793401, 4.805455, 2.53998], [7.155252, 6.392428, 3.053875], [7.128342, 3.959107, 4.183581], [3.567634, 6.480721, 13.0098], [1.779498, 8.07119, 12.468683], [1.780225, 5.637559, 11.579622], [3.567272, 7.274975, 10.739244], [7.14889, 4.862481, 9.988328], [1.782507, 6.469399, 9.17113], [3.568011, 8.06856, 8.358732], [7.143172, 5.657465, 7.60208], [1.784266, 7.304289, 6.734787], [1.786357, 4.869874, 5.818217], [7.088943, 6.470358, 5.312153]]}}, {"cell": "clean Σ9(221) tilt boundary", "dft_version": "0.2.0", "k_mesh": [4, 4, 2], "energy_eV": -636592.3994712739, "stress_GPa": [[0.9708, -0.0, -0.0], [-0.0, -0.3315, -0.0619], [-0.0, -0.0619, -0.0917]], "total_site_moment_bohr_magnetons": 0.0, "start_made_by": "relaxation in the learned potential PET-OMat", "start_angstrom": {"symbols": ["Cu", "Cu", "Cu", "Cu", "Cu", "Cu", "Cu", "Cu", "Cu", "Cu", "Cu", "Cu", "Cu", "Cu", "Cu", "Cu", "Cu", "Cu", "Cu", "Cu", "Cu", "Cu", "Cu", "Cu", "Cu", "Cu", "Cu", "Cu", "Cu", "Cu", "Cu", "Cu", "Cu", "Cu", "Cu", "Cu", "Cu", "Cu", "Cu", "Cu", "Cu", "Cu", "Cu", "Cu", "Cu", "Cu", "Cu", "Cu", "Cu", "Cu", "Cu", "Cu", "Cu", "Cu", "Cu", "Cu", "Cu", "Cu", "Cu", "Cu", "Cu", "Cu", "Cu", "Cu", "Cu", "Cu", "Cu", "Cu", "Cu", "Cu", "Cu", "Cu", "Cu", "Cu", "Cu", "Cu", "Cu", "Cu", "Cu", "Cu", "Cu", "Cu", "Cu", "Cu", "Cu", "Cu", "Cu", "Cu", "Cu", "Cu", "Cu", "Cu", "Cu", "Cu", "Cu", "Cu"], "cell": [[7.587539, -0.0, -0.0], [-0.0, 7.587539, -0.0], [-0.0, 2.402721, 19.598203]], "positions": [[5.68812, 9.375625, 15.15162], [6.95271, 3.921961, 15.783178], [5.68812, 6.052104, 16.300645], [6.95271, 8.132839, 16.919518], [5.68812, 2.650113, 17.546011], [6.95271, 4.77967, 18.116128], [5.68812, 6.873918, 18.711357], [6.95271, 8.972831, 19.317715], [0.629761, 1.107482, 0.306869], [1.894351, 3.206395, 0.913228], [0.629761, 5.300643, 1.508456], [1.894351, 7.430201, 2.078573], [0.629761, 1.947474, 2.705067], [1.894351, 4.02821, 3.323939], [0.629761, 6.158352, 3.841406], [1.894351, 0.704688, 4.472964], [6.95271, 7.332763, 14.467547], [6.95271, 3.095107, 13.490438], [5.68812, 5.159107, 13.942937], [0.629761, 6.926762, 12.363475], [6.95271, 8.973816, 11.868933], [0.629761, 3.618457, 11.425226], [6.95271, 5.651525, 10.679329], [0.629761, 7.741264, 10.023437], [6.95271, 2.33905, 9.601147], [0.629761, 4.428788, 8.945255], [6.95271, 6.461857, 8.199358], [0.629761, 1.106497, 7.755652], [6.95271, 3.153552, 7.26111], [1.894351, 4.921206, 5.681647], [0.629761, 6.985206, 6.134146], [0.629761, 2.74755, 5.157038], [0.629761, 9.375625, 15.15162], [1.894351, 3.921961, 15.783178], [0.629761, 6.052104, 16.300645], [1.894351, 8.132839, 16.919518], [0.629761, 2.650113, 17.546011], [1.894351, 4.77967, 18.116128], [0.629761, 6.873918, 18.711357], [1.894351, 8.972831, 19.317715], [3.15894, 1.107482, 0.306869], [4.42353, 3.206395, 0.913228], [3.15894, 5.300643, 1.508456], [4.42353, 7.430201, 2.078573], [3.15894, 1.947474, 2.705067], [4.42353, 4.02821, 3.323939], [3.15894, 6.158352, 3.841406], [4.42353, 0.704688, 4.472964], [1.894351, 7.332763, 14.467547], [1.894351, 3.095107, 13.490438], [0.629761, 5.159107, 13.942937], [3.15894, 6.926762, 12.363475], [1.894351, 8.973816, 11.868933], [3.15894, 3.618457, 11.425226], [1.894351, 5.651525, 10.679329], [3.15894, 7.741264, 10.023437], [1.894351, 2.33905, 9.601147], [3.15894, 4.428788, 8.945255], [1.894351, 6.461857, 8.199358], [3.15894, 1.106497, 7.755652], [1.894351, 3.153552, 7.26111], [4.42353, 4.921206, 5.681647], [3.15894, 6.985206, 6.134146], [3.15894, 2.74755, 5.157038], [3.15894, 9.375625, 15.15162], [4.42353, 3.921961, 15.783178], [3.15894, 6.052104, 16.300645], [4.42353, 8.132839, 16.919518], [3.15894, 2.650113, 17.546011], [4.42353, 4.77967, 18.116128], [3.15894, 6.873918, 18.711357], [4.42353, 8.972831, 19.317715], [5.68812, 1.107482, 0.306869], [6.95271, 3.206395, 0.913228], [5.68812, 5.300643, 1.508456], [6.95271, 7.430201, 2.078573], [5.68812, 1.947474, 2.705067], [6.95271, 4.02821, 3.323939], [5.68812, 6.158352, 3.841406], [6.95271, 0.704688, 4.472964], [4.42353, 7.332763, 14.467547], [4.42353, 3.095107, 13.490438], [3.15894, 5.159107, 13.942937], [5.68812, 6.926762, 12.363475], [4.42353, 8.973816, 11.868933], [5.68812, 3.618457, 11.425226], [4.42353, 5.651525, 10.679329], [5.68812, 7.741264, 10.023437], [4.42353, 2.33905, 9.601147], [5.68812, 4.428788, 8.945255], [4.42353, 6.461857, 8.199358], [5.68812, 1.106497, 7.755652], [4.42353, 3.153552, 7.26111], [6.95271, 4.921206, 5.681647], [5.68812, 6.985206, 6.134146], [5.68812, 2.74755, 5.157038]]}, "relaxed_by_dft_angstrom": {"symbols": ["Cu", "Cu", "Cu", "Cu", "Cu", "Cu", "Cu", "Cu", "Cu", "Cu", "Cu", "Cu", "Cu", "Cu", "Cu", "Cu", "Cu", "Cu", "Cu", "Cu", "Cu", "Cu", "Cu", "Cu", "Cu", "Cu", "Cu", "Cu", "Cu", "Cu", "Cu", "Cu", "Cu", "Cu", "Cu", "Cu", "Cu", "Cu", "Cu", "Cu", "Cu", "Cu", "Cu", "Cu", "Cu", "Cu", "Cu", "Cu", "Cu", "Cu", "Cu", "Cu", "Cu", "Cu", "Cu", "Cu", "Cu", "Cu", "Cu", "Cu", "Cu", "Cu", "Cu", "Cu", "Cu", "Cu", "Cu", "Cu", "Cu", "Cu", "Cu", "Cu", "Cu", "Cu", "Cu", "Cu", "Cu", "Cu", "Cu", "Cu", "Cu", "Cu", "Cu", "Cu", "Cu", "Cu", "Cu", "Cu", "Cu", "Cu", "Cu", "Cu", "Cu", "Cu", "Cu", "Cu"], "cell": [[7.587539, 0.0, 0.0], [0.0, 7.587539, 0.0], [0.0, 2.402721, 19.598203]], "positions": [[5.68812, 9.375625, 15.15162], [6.95271, 3.921961, 15.783178], [5.68812, 6.052104, 16.300645], [6.95271, 8.132839, 16.919518], [5.68812, 2.650113, 17.546011], [6.95271, 4.77967, 18.116128], [5.68812, 6.873918, 18.711357], [6.95271, 8.972831, 19.317715], [0.629761, 1.107482, 0.306869], [1.894351, 3.206395, 0.913228], [0.629761, 5.300643, 1.508456], [1.894351, 7.430201, 2.078573], [0.629761, 1.947474, 2.705067], [1.894351, 4.02821, 3.323939], [0.629761, 6.158352, 3.841406], [1.894351, 0.704688, 4.472964], [6.95271, 7.332763, 14.467547], [6.95271, 3.095107, 13.490438], [5.68812, 5.159107, 13.942937], [0.629761, 6.926762, 12.363475], [6.95271, 8.973816, 11.868933], [0.629761, 3.618457, 11.425226], [6.95271, 5.651525, 10.679329], [0.629761, 7.741264, 10.023437], [6.95271, 2.33905, 9.601147], [0.629761, 4.428788, 8.945255], [6.95271, 6.461857, 8.199358], [0.629761, 1.106497, 7.755652], [6.95271, 3.153552, 7.26111], [1.894351, 4.921206, 5.681647], [0.629761, 6.985206, 6.134146], [0.629761, 2.74755, 5.157038], [0.629761, 9.375625, 15.15162], [1.894351, 3.921961, 15.783178], [0.629761, 6.052104, 16.300645], [1.894351, 8.132839, 16.919518], [0.629761, 2.650113, 17.546011], [1.894351, 4.77967, 18.116128], [0.629761, 6.873918, 18.711357], [1.894351, 8.972831, 19.317715], [3.15894, 1.107482, 0.306869], [4.42353, 3.206395, 0.913228], [3.15894, 5.300643, 1.508456], [4.42353, 7.430201, 2.078573], [3.15894, 1.947474, 2.705067], [4.42353, 4.02821, 3.323939], [3.15894, 6.158352, 3.841406], [4.42353, 0.704688, 4.472964], [1.894351, 7.332763, 14.467547], [1.894351, 3.095107, 13.490438], [0.629761, 5.159107, 13.942937], [3.15894, 6.926762, 12.363475], [1.894351, 8.973816, 11.868933], [3.15894, 3.618457, 11.425226], [1.894351, 5.651525, 10.679329], [3.15894, 7.741264, 10.023437], [1.894351, 2.33905, 9.601147], [3.15894, 4.428788, 8.945255], [1.894351, 6.461857, 8.199358], [3.15894, 1.106497, 7.755652], [1.894351, 3.153552, 7.26111], [4.42353, 4.921206, 5.681647], [3.15894, 6.985206, 6.134146], [3.15894, 2.74755, 5.157038], [3.15894, 9.375625, 15.15162], [4.42353, 3.921961, 15.783178], [3.15894, 6.052104, 16.300645], [4.42353, 8.132839, 16.919518], [3.15894, 2.650113, 17.546011], [4.42353, 4.77967, 18.116128], [3.15894, 6.873918, 18.711357], [4.42353, 8.972831, 19.317715], [5.68812, 1.107482, 0.306869], [6.95271, 3.206395, 0.913228], [5.68812, 5.300643, 1.508456], [6.95271, 7.430201, 2.078573], [5.68812, 1.947474, 2.705067], [6.95271, 4.02821, 3.323939], [5.68812, 6.158352, 3.841406], [6.95271, 0.704688, 4.472964], [4.42353, 7.332763, 14.467547], [4.42353, 3.095107, 13.490438], [3.15894, 5.159107, 13.942937], [5.68812, 6.926762, 12.363475], [4.42353, 8.973816, 11.868933], [5.68812, 3.618457, 11.425226], [4.42353, 5.651525, 10.679329], [5.68812, 7.741264, 10.023437], [4.42353, 2.33905, 9.601147], [5.68812, 4.428788, 8.945255], [4.42353, 6.461857, 8.199358], [5.68812, 1.106497, 7.755652], [4.42353, 3.153552, 7.26111], [6.95271, 4.921206, 5.681647], [5.68812, 6.985206, 6.134146], [5.68812, 2.74755, 5.157038]]}}, {"cell": "Σ9(221) tilt boundary with one Ir", "site": "in place of one Cu, 0.0 Å from site 5, with like sites only 2.53 Å apart, 12 neighbours at 2.53–2.97 Å and the next at 3.45", "energy_from_the_grain_eV": -0.057, "k_mesh": [4, 4, 2], "energy_eV": -641909.6728289116, "stress_GPa": [[0.4381, -0.0, -0.0], [-0.0, -0.6946, -0.2096], [-0.0, -0.2096, -0.5871]], "total_site_moment_bohr_magnetons": 0.0, "start_made_by": "relaxation in the learned potential PET-OMat", "start_angstrom": {"symbols": ["Cu", "Cu", "Cu", "Cu", "Cu", "Cu", "Cu", "Cu", "Cu", "Cu", "Cu", "Cu", "Cu", "Cu", "Cu", "Cu", "Cu", "Cu", "Cu", "Cu", "Cu", "Cu", "Cu", "Cu", "Cu", "Cu", "Cu", "Cu", "Cu", "Cu", "Cu", "Cu", "Cu", "Cu", "Cu", "Cu", "Cu", "Cu", "Cu", "Cu", "Cu", "Cu", "Cu", "Cu", "Cu", "Cu", "Cu", "Cu", "Cu", "Cu", "Cu", "Cu", "Cu", "Cu", "Cu", "Cu", "Cu", "Cu", "Cu", "Cu", "Cu", "Cu", "Cu", "Cu", "Cu", "Cu", "Cu", "Cu", "Cu", "Cu", "Cu", "Cu", "Cu", "Cu", "Cu", "Cu", "Cu", "Cu", "Cu", "Cu", "Cu", "Cu", "Cu", "Cu", "Cu", "Cu", "Cu", "Cu", "Cu", "Cu", "Cu", "Cu", "Cu", "Cu", "Cu", "Ir"], "cell": [[7.587539, 0.0, 0.0], [0.0, 7.587539, 0.0], [0.0, 2.402721, 19.598203]], "positions": [[5.689064, 9.37043, 15.157111], [6.953713, 3.920825, 15.78064], [5.689064, 6.04129, 16.30244], [6.954178, 8.123088, 16.924304], [5.689064, 2.642232, 17.541591], [6.953875, 4.768338, 18.113965], [5.689064, 6.859842, 18.708693], [6.955036, 8.958634, 19.310691], [0.62962, 1.093005, 0.302932], [1.895295, 3.189813, 0.913944], [0.629497, 5.277892, 1.51057], [1.895295, 7.414855, 2.071452], [0.633829, 1.929953, 2.699659], [1.895295, 4.005749, 3.331029], [0.635007, 6.146868, 3.834018], [1.895295, 0.689448, 4.464358], [6.952836, 7.325338, 14.489083], [6.953439, 3.092215, 13.50052], [5.689064, 5.163371, 13.925636], [0.62908, 6.974554, 12.388861], [6.952417, 9.002263, 11.854264], [0.631875, 3.648539, 11.448274], [6.953584, 5.694023, 10.717441], [0.629811, 7.766309, 10.024581], [6.956093, 2.3675, 9.607327], [0.634701, 4.470039, 9.000073], [6.952714, 6.489854, 8.207089], [0.632651, 1.136769, 7.748597], [6.970062, 3.225648, 7.307835], [1.895295, 4.91986, 5.670136], [0.63744, 6.984958, 6.143304], [0.653276, 2.722273, 5.19465], [0.630622, 9.370545, 15.158169], [1.895295, 3.921408, 15.782784], [0.631064, 6.04186, 16.303908], [1.895295, 8.124284, 16.925634], [0.631441, 2.642673, 17.544568], [1.895295, 4.768176, 18.118049], [0.632122, 6.860428, 18.712229], [1.895295, 8.957539, 19.319413], [3.160969, 1.093005, 0.302932], [4.422466, 3.190263, 0.906381], [3.161093, 5.277892, 1.51057], [4.421824, 7.406728, 2.065116], [3.15676, 1.929953, 2.699659], [4.422694, 4.008516, 3.320745], [3.155582, 6.146868, 3.834018], [4.409152, 0.66101, 4.454031], [1.895295, 7.325846, 14.488696], [1.895295, 3.093075, 13.503615], [0.630719, 5.162923, 13.929393], [3.161509, 6.974554, 12.388861], [1.895295, 9.001577, 11.860969], [3.158714, 3.648539, 11.448274], [1.895295, 5.694175, 10.724108], [3.160778, 7.766309, 10.024581], [1.895295, 2.364096, 9.610528], [3.155888, 4.470039, 9.000073], [1.895295, 6.488279, 8.212955], [3.157938, 1.136769, 7.748597], [1.895295, 3.20824, 7.302584], [4.417322, 4.94125, 5.665985], [3.153149, 6.984958, 6.143304], [3.137313, 2.722273, 5.19465], [3.159967, 9.370545, 15.158169], [4.424415, 3.920825, 15.78064], [3.159526, 6.04186, 16.303908], [4.423951, 8.123088, 16.924304], [3.159148, 2.642673, 17.544568], [4.424253, 4.768338, 18.113965], [3.158467, 6.860428, 18.712229], [4.423092, 8.958634, 19.310691], [5.689064, 1.092457, 0.301086], [6.955663, 3.190263, 0.906381], [5.689064, 5.283235, 1.496769], [6.956305, 7.406728, 2.065116], [5.689064, 1.919623, 2.681911], [6.955434, 4.008516, 3.320745], [5.689064, 6.144994, 3.827194], [6.968977, 0.66101, 4.454031], [4.425293, 7.325338, 14.489083], [4.424689, 3.092215, 13.50052], [3.15987, 5.162923, 13.929393], [5.689064, 6.975339, 12.382923], [4.425711, 9.002263, 11.854264], [5.689064, 3.648376, 11.445415], [4.424544, 5.694023, 10.717441], [5.689064, 7.773745, 10.004598], [4.422035, 2.3675, 9.607327], [5.689064, 4.471797, 8.998137], [4.425414, 6.489854, 8.207089], [5.689064, 1.16175, 7.712111], [4.408066, 3.225648, 7.307835], [6.960807, 4.94125, 5.665985], [5.689064, 6.993021, 6.135732], [5.689064, 2.711011, 5.188813]]}, "relaxed_by_dft_angstrom": {"symbols": ["Cu", "Cu", "Cu", "Cu", "Cu", "Cu", "Cu", "Cu", "Cu", "Cu", "Cu", "Cu", "Cu", "Cu", "Cu", "Cu", "Cu", "Cu", "Cu", "Cu", "Cu", "Cu", "Cu", "Cu", "Cu", "Cu", "Cu", "Cu", "Cu", "Cu", "Cu", "Cu", "Cu", "Cu", "Cu", "Cu", "Cu", "Cu", "Cu", "Cu", "Cu", "Cu", "Cu", "Cu", "Cu", "Cu", "Cu", "Cu", "Cu", "Cu", "Cu", "Cu", "Cu", "Cu", "Cu", "Cu", "Cu", "Cu", "Cu", "Cu", "Cu", "Cu", "Cu", "Cu", "Cu", "Cu", "Cu", "Cu", "Cu", "Cu", "Cu", "Cu", "Cu", "Cu", "Cu", "Cu", "Cu", "Cu", "Cu", "Cu", "Cu", "Cu", "Cu", "Cu", "Cu", "Cu", "Cu", "Cu", "Cu", "Cu", "Cu", "Cu", "Cu", "Cu", "Cu", "Ir"], "cell": [[7.587539, 0.0, 0.0], [0.0, 7.587539, 0.0], [0.0, 2.402721, 19.598203]], "positions": [[5.689064, 9.373782, 15.154347], [6.953943, 3.919452, 15.781362], [5.689064, 6.04036, 16.308546], [6.956074, 8.127728, 16.924362], [5.689064, 2.640728, 17.538066], [6.95362, 4.767909, 18.118034], [5.689064, 6.861286, 18.704601], [6.955029, 8.96108, 19.311248], [0.630278, 1.089835, 0.308007], [1.895295, 3.18911, 0.919914], [0.631891, 5.278796, 1.506267], [1.895295, 7.414109, 2.077461], [0.631464, 1.925061, 2.70278], [1.895295, 4.003677, 3.327984], [0.635284, 6.143856, 3.834996], [1.895295, 0.685287, 4.467119], [6.952093, 7.320086, 14.50057], [6.955418, 3.100481, 13.497256], [5.689064, 5.166409, 13.939497], [0.628657, 6.97899, 12.392211], [6.950993, 9.007892, 11.851072], [0.631011, 3.649114, 11.435903], [6.953557, 5.696165, 10.715292], [0.629763, 7.773696, 10.033084], [6.955798, 2.367916, 9.601378], [0.634206, 4.472341, 8.994852], [6.953246, 6.498692, 8.22303], [0.633553, 1.133957, 7.756818], [6.970755, 3.22025, 7.305506], [1.895295, 4.918214, 5.659819], [0.636206, 6.980027, 6.148677], [0.65401, 2.725652, 5.180134], [0.631339, 9.374136, 15.156536], [1.895295, 3.921912, 15.780976], [0.631717, 6.039262, 16.31141], [1.895295, 8.128444, 16.925267], [0.632195, 2.645151, 17.543539], [1.895295, 4.76765, 18.125703], [0.632043, 6.8621, 18.711534], [1.895295, 8.959693, 19.318032], [3.160311, 1.089835, 0.308007], [4.421518, 3.188617, 0.906368], [3.158698, 5.278796, 1.506267], [4.423357, 7.402053, 2.067934], [3.159126, 1.925061, 2.70278], [4.424645, 4.009707, 3.307486], [3.155306, 6.143856, 3.834996], [4.413634, 0.649204, 4.451753], [1.895295, 7.321243, 14.499189], [1.895295, 3.103059, 13.499149], [0.630086, 5.169413, 13.940626], [3.161933, 6.97899, 12.392211], [1.895295, 9.009608, 11.855492], [3.159578, 3.649114, 11.435903], [1.895295, 5.698567, 10.720146], [3.160826, 7.773696, 10.033084], [1.895295, 2.368204, 9.602852], [3.156383, 4.472341, 8.994852], [1.895295, 6.498546, 8.224803], [3.157036, 1.133957, 7.756818], [1.895295, 3.203143, 7.293388], [4.412167, 4.933344, 5.654567], [3.154383, 6.980027, 6.148677], [3.13658, 2.725652, 5.180134], [3.15925, 9.374136, 15.156536], [4.424185, 3.919452, 15.781362], [3.158872, 6.039262, 16.31141], [4.422054, 8.127728, 16.924362], [3.158394, 2.645151, 17.543539], [4.424509, 4.767909, 18.118034], [3.158546, 6.8621, 18.711534], [4.423099, 8.96108, 19.311248], [5.689064, 1.088852, 0.29643], [6.95661, 3.188617, 0.906368], [5.689064, 5.280525, 1.490258], [6.954772, 7.402053, 2.067934], [5.689064, 1.914097, 2.669927], [6.953484, 4.009707, 3.307486], [5.689064, 6.139485, 3.830711], [6.964494, 0.649204, 4.451753], [4.426036, 7.320086, 14.50057], [4.42271, 3.100481, 13.497256], [3.160503, 5.169413, 13.940626], [5.689064, 6.976602, 12.386915], [4.427135, 9.007892, 11.851072], [5.689064, 3.645121, 11.436033], [4.424572, 5.696165, 10.715292], [5.689064, 7.777988, 10.011459], [4.422331, 2.367916, 9.601378], [5.689064, 4.471328, 8.99797], [4.424882, 6.498692, 8.22303], [5.689064, 1.154842, 7.716174], [4.407374, 3.22025, 7.305506], [6.965961, 4.933344, 5.654567], [5.689064, 6.976856, 6.142259], [5.689064, 2.706447, 5.179154]]}}, {"cell": "Σ9(221) tilt boundary with one Ir", "site": "in place of one Cu, 0.0 Å from site 11, with like sites only 2.51 Å apart, 12 neighbours at 2.55–2.59 Å and the next at 3.55", "energy_from_the_grain_eV": -0.01, "k_mesh": [4, 4, 2], "energy_eV": -641909.6273777891, "stress_GPa": [[0.2685, -0.0, -0.0], [-0.0, -1.003, -0.1464], [-0.0, -0.1464, -0.4839]], "total_site_moment_bohr_magnetons": 0.0, "start_made_by": "relaxation in the learned potential PET-OMat", "start_angstrom": {"symbols": ["Cu", "Cu", "Cu", "Cu", "Cu", "Cu", "Cu", "Cu", "Cu", "Cu", "Cu", "Cu", "Cu", "Cu", "Cu", "Cu", "Cu", "Cu", "Cu", "Cu", "Cu", "Cu", "Cu", "Cu", "Cu", "Cu", "Cu", "Cu", "Cu", "Cu", "Cu", "Cu", "Cu", "Cu", "Cu", "Cu", "Cu", "Cu", "Cu", "Cu", "Cu", "Cu", "Cu", "Cu", "Cu", "Cu", "Cu", "Cu", "Cu", "Cu", "Cu", "Cu", "Cu", "Cu", "Cu", "Cu", "Cu", "Cu", "Cu", "Cu", "Cu", "Cu", "Cu", "Cu", "Cu", "Cu", "Cu", "Cu", "Cu", "Cu", "Cu", "Cu", "Cu", "Cu", "Cu", "Cu", "Ir", "Cu", "Cu", "Cu", "Cu", "Cu", "Cu", "Cu", "Cu", "Cu", "Cu", "Cu", "Cu", "Cu", "Cu", "Cu", "Cu", "Cu", "Cu", "Cu"], "cell": [[7.587539, 0.0, 0.0], [0.0, 7.587539, 0.0], [0.0, 2.402721, 19.598203]], "positions": [[5.689064, 9.381008, 15.145173], [6.954013, 3.928311, 15.778976], [5.689064, 6.055706, 16.294895], [6.954411, 8.136066, 16.912388], [5.689064, 2.65097, 17.537547], [6.957036, 4.782304, 18.105674], [5.689064, 6.877604, 18.69832], [6.956037, 8.967837, 19.308513], [0.635178, 1.104999, 0.303927], [1.895295, 3.208808, 0.909118], [0.63501, 5.306372, 1.50577], [1.895295, 7.428441, 2.084299], [0.654961, 1.945786, 2.716395], [1.895295, 4.032384, 3.329407], [0.634581, 6.157815, 3.854686], [1.895295, 0.70162, 4.500724], [6.954423, 7.338144, 14.470243], [6.953948, 3.106579, 13.491555], [5.689064, 5.167711, 13.939397], [0.630717, 6.942136, 12.370469], [6.953437, 8.984106, 11.87731], [0.631175, 3.625512, 11.429888], [6.954445, 5.661359, 10.693914], [0.630894, 7.752692, 10.033229], [6.954014, 2.345233, 9.60995], [0.63062, 4.437297, 8.959535], [6.954604, 6.471915, 8.221448], [0.629271, 1.112733, 7.759077], [6.951344, 3.163553, 7.277885], [1.895295, 4.915664, 5.685744], [0.635554, 6.971288, 6.158611], [0.635556, 2.750939, 5.174568], [0.630372, 9.382985, 15.149596], [1.895295, 3.927504, 15.783862], [0.632972, 6.05661, 16.297789], [1.895295, 8.139149, 16.916997], [0.629297, 2.652817, 17.542521], [1.895295, 4.78199, 18.115605], [0.632857, 6.877119, 18.705572], [1.895295, 8.976743, 19.315124], [3.155412, 1.104999, 0.303927], [4.410812, 3.218347, 0.890062], [3.155579, 5.306372, 1.50577], [4.41199, 7.404441, 2.076387], [3.135628, 1.945786, 2.716395], [4.40944, 4.056082, 3.33115], [3.156009, 6.157815, 3.854686], [4.410431, 0.685273, 4.514159], [1.895295, 7.341028, 14.470224], [1.895295, 3.104659, 13.493174], [0.631596, 5.16787, 13.940091], [3.159872, 6.942136, 12.370469], [1.895295, 8.985314, 11.873455], [3.159414, 3.625512, 11.429888], [1.895295, 5.660169, 10.697475], [3.159695, 7.752692, 10.033229], [1.895295, 2.345736, 9.605266], [3.159969, 4.437297, 8.959535], [1.895295, 6.467516, 8.226306], [3.161319, 1.112733, 7.759077], [1.895295, 3.162019, 7.274163], [4.422582, 4.920276, 5.692775], [3.155035, 6.971288, 6.158611], [3.155033, 2.750939, 5.174568], [3.160217, 9.382985, 15.149596], [4.424115, 3.928311, 15.778976], [3.157617, 6.05661, 16.297789], [4.423717, 8.136066, 16.912388], [3.161292, 2.652817, 17.542521], [4.421092, 4.782304, 18.105674], [3.157732, 6.877119, 18.705572], [4.422091, 8.967837, 19.308513], [5.689064, 1.09796, 0.279001], [6.967317, 3.218347, 0.890062], [5.689064, 5.30055, 1.502111], [6.966138, 7.404441, 2.076387], [5.689064, 1.943076, 2.709555], [6.968688, 4.056082, 3.33115], [5.689064, 6.157281, 3.854428], [6.967697, 0.685273, 4.514159], [4.423705, 7.338144, 14.470243], [4.424181, 3.106579, 13.491555], [3.158993, 5.16787, 13.940091], [5.689064, 6.94112, 12.370459], [4.424691, 8.984106, 11.87731], [5.689064, 3.625979, 11.429318], [4.423683, 5.661359, 10.693914], [5.689064, 7.752073, 10.034807], [4.424115, 2.345233, 9.60995], [5.689064, 4.439469, 8.960438], [4.423524, 6.471915, 8.221448], [5.689064, 1.111963, 7.763763], [4.426784, 3.163553, 7.277885], [6.955546, 4.920276, 5.692775], [5.689064, 6.969329, 6.159863], [5.689064, 2.748946, 5.180572]]}, "relaxed_by_dft_angstrom": {"symbols": ["Cu", "Cu", "Cu", "Cu", "Cu", "Cu", "Cu", "Cu", "Cu", "Cu", "Cu", "Cu", "Cu", "Cu", "Cu", "Cu", "Cu", "Cu", "Cu", "Cu", "Cu", "Cu", "Cu", "Cu", "Cu", "Cu", "Cu", "Cu", "Cu", "Cu", "Cu", "Cu", "Cu", "Cu", "Cu", "Cu", "Cu", "Cu", "Cu", "Cu", "Cu", "Cu", "Cu", "Cu", "Cu", "Cu", "Cu", "Cu", "Cu", "Cu", "Cu", "Cu", "Cu", "Cu", "Cu", "Cu", "Cu", "Cu", "Cu", "Cu", "Cu", "Cu", "Cu", "Cu", "Cu", "Cu", "Cu", "Cu", "Cu", "Cu", "Cu", "Cu", "Cu", "Cu", "Cu", "Cu", "Ir", "Cu", "Cu", "Cu", "Cu", "Cu", "Cu", "Cu", "Cu", "Cu", "Cu", "Cu", "Cu", "Cu", "Cu", "Cu", "Cu", "Cu", "Cu", "Cu"], "cell": [[7.587539, 0.0, 0.0], [0.0, 7.587539, 0.0], [0.0, 2.402721, 19.598203]], "positions": [[5.689064, 9.384486, 15.144386], [6.954092, 3.92826, 15.780071], [5.689064, 6.055125, 16.301673], [6.953432, 8.141367, 16.91592], [5.689064, 2.653231, 17.533418], [6.957669, 4.781245, 18.111547], [5.689064, 6.873721, 18.698827], [6.954546, 8.967313, 19.310468], [0.6332, 1.102106, 0.306985], [1.895295, 3.202425, 0.914069], [0.635672, 5.300513, 1.50232], [1.895295, 7.426237, 2.087252], [0.655823, 1.939988, 2.715975], [1.895295, 4.032847, 3.323003], [0.633137, 6.159989, 3.85295], [1.895295, 0.697152, 4.502602], [6.95576, 7.335658, 14.483054], [6.953864, 3.114575, 13.488886], [5.689064, 5.173293, 13.952205], [0.632062, 6.944955, 12.375224], [6.954556, 8.989686, 11.871782], [0.631323, 3.62244, 11.419146], [6.955412, 5.664816, 10.6919], [0.631839, 7.757128, 10.038161], [6.953002, 2.345769, 9.603681], [0.629555, 4.435624, 8.9592], [6.954093, 6.478985, 8.233459], [0.628149, 1.109444, 7.759902], [6.951594, 3.161731, 7.27006], [1.895295, 4.909345, 5.668596], [0.63577, 6.958622, 6.16274], [0.633815, 2.753428, 5.158426], [0.630792, 9.389525, 15.152487], [1.895295, 3.927573, 15.788218], [0.632263, 6.055799, 16.306606], [1.895295, 8.143269, 16.917425], [0.630356, 2.653497, 17.54605], [1.895295, 4.783888, 18.124196], [0.634619, 6.879765, 18.705648], [1.895295, 8.979451, 19.320122], [3.15739, 1.102106, 0.306985], [4.411537, 3.215643, 0.888956], [3.154917, 5.300513, 1.50232], [4.410619, 7.397686, 2.075049], [3.134766, 1.939988, 2.715975], [4.411214, 4.057396, 3.320641], [3.157452, 6.159989, 3.85295], [4.410073, 0.680526, 4.516887], [1.895295, 7.338164, 14.483105], [1.895295, 3.112228, 13.491183], [0.632848, 5.172576, 13.954546], [3.158528, 6.944955, 12.375224], [1.895295, 8.991691, 11.867443], [3.159266, 3.62244, 11.419146], [1.895295, 5.661086, 10.696114], [3.158751, 7.757128, 10.038161], [1.895295, 2.344733, 9.595714], [3.161034, 4.435624, 8.9592], [1.895295, 6.470448, 8.238296], [3.16244, 1.109444, 7.759902], [1.895295, 3.16153, 7.265196], [4.426544, 4.916334, 5.676102], [3.154819, 6.958622, 6.16274], [3.156774, 2.753428, 5.158426], [3.159797, 9.389525, 15.152487], [4.424036, 3.92826, 15.780071], [3.158327, 6.055799, 16.306606], [4.424696, 8.141367, 16.91592], [3.160234, 2.653497, 17.54605], [4.42046, 4.781245, 18.111547], [3.15597, 6.879765, 18.705648], [4.423582, 8.967313, 19.310468], [5.689064, 1.092454, 0.274508], [6.966591, 3.215643, 0.888956], [5.689064, 5.298654, 1.498213], [6.967509, 7.397686, 2.075049], [5.689064, 1.93026, 2.705411], [6.966915, 4.057396, 3.320641], [5.689064, 6.160313, 3.851448], [6.968055, 0.680526, 4.516887], [4.422368, 7.335658, 14.483054], [4.424264, 3.114575, 13.488886], [3.157741, 5.172576, 13.954546], [5.689064, 6.944652, 12.376397], [4.423573, 8.989686, 11.871782], [5.689064, 3.627229, 11.418797], [4.422716, 5.664816, 10.6919], [5.689064, 7.755741, 10.041807], [4.425127, 2.345769, 9.603681], [5.689064, 4.440006, 8.959517], [4.424035, 6.478985, 8.233459], [5.689064, 1.110914, 7.770231], [4.426534, 3.161731, 7.27006], [6.951584, 4.916334, 5.676102], [5.689064, 6.967374, 6.16421], [5.689064, 2.754789, 5.165574]]}}, {"cell": "Σ9(221) tilt boundary with one Ir", "site": "in place of one Cu, 0.0 Å from site 11, with like sites only 2.51 Å apart, 12 neighbours at 2.55–2.59 Å and the next at 3.51", "energy_from_the_grain_eV": 0.027, "k_mesh": [4, 4, 2], "energy_eV": -641909.589957784, "stress_GPa": [[0.3204, -0.0, -0.0], [-0.0, -0.7847, -0.1035], [-0.0, -0.1035, -0.4937]], "total_site_moment_bohr_magnetons": 0.0, "start_made_by": "relaxation in the learned potential PET-OMat", "start_angstrom": {"symbols": ["Cu", "Cu", "Cu", "Cu", "Cu", "Cu", "Cu", "Cu", "Cu", "Cu", "Cu", "Cu", "Cu", "Cu", "Cu", "Cu", "Cu", "Cu", "Cu", "Cu", "Cu", "Cu", "Cu", "Cu", "Cu", "Cu", "Cu", "Cu", "Cu", "Cu", "Cu", "Cu", "Cu", "Cu", "Ir", "Cu", "Cu", "Cu", "Cu", "Cu", "Cu", "Cu", "Cu", "Cu", "Cu", "Cu", "Cu", "Cu", "Cu", "Cu", "Cu", "Cu", "Cu", "Cu", "Cu", "Cu", "Cu", "Cu", "Cu", "Cu", "Cu", "Cu", "Cu", "Cu", "Cu", "Cu", "Cu", "Cu", "Cu", "Cu", "Cu", "Cu", "Cu", "Cu", "Cu", "Cu", "Cu", "Cu", "Cu", "Cu", "Cu", "Cu", "Cu", "Cu", "Cu", "Cu", "Cu", "Cu", "Cu", "Cu", "Cu", "Cu", "Cu", "Cu", "Cu", "Cu"], "cell": [[7.587539, 0.0, 0.0], [0.0, 7.587539, 0.0], [0.0, 2.402721, 19.598203]], "positions": [[5.684058, 9.37792, 15.166165], [6.942393, 3.902502, 15.777164], [5.663823, 6.060084, 16.297278], [6.937716, 8.162548, 16.939973], [5.685422, 2.656394, 17.561777], [6.944284, 4.780212, 18.134648], [5.683705, 6.88344, 18.729616], [6.951565, 8.986048, 19.33755], [0.630705, 1.115696, 0.32532], [1.897287, 3.214908, 0.930541], [0.630705, 5.307838, 1.518612], [1.895792, 7.439109, 2.095412], [0.630705, 1.956356, 2.718505], [1.895194, 4.036481, 3.337718], [0.630705, 6.164377, 3.851424], [1.895399, 0.713081, 4.484062], [6.944821, 7.346812, 14.434071], [6.947742, 3.066299, 13.492834], [5.682962, 5.149835, 13.927242], [0.630705, 6.930259, 12.345381], [6.951482, 8.967153, 11.8592], [0.630705, 3.626474, 11.440873], [6.953442, 5.651003, 10.676553], [0.630705, 7.74339, 10.012526], [6.955025, 2.344355, 9.604297], [0.630705, 4.430484, 8.946097], [6.953312, 6.461162, 8.199086], [0.630705, 1.112171, 7.753779], [6.953639, 3.156488, 7.265043], [1.895428, 4.928478, 5.693476], [0.630705, 6.990383, 6.139153], [0.630705, 2.754317, 5.164978], [0.630705, 9.373643, 15.164825], [1.906556, 3.902502, 15.777164], [0.630705, 6.060808, 16.281577], [1.911232, 8.162548, 16.939973], [0.630705, 2.657027, 17.563075], [1.904664, 4.780212, 18.134648], [0.630705, 6.886438, 18.735706], [1.897383, 8.986048, 19.33755], [3.159423, 1.118441, 0.320022], [4.424474, 3.214079, 0.92723], [3.158385, 5.309574, 1.521598], [4.424474, 7.439054, 2.091125], [3.160776, 1.955819, 2.717771], [4.424474, 4.037212, 3.334545], [3.160058, 6.164318, 3.851646], [4.424474, 0.712467, 4.483267], [1.904128, 7.346812, 14.434071], [1.901207, 3.066299, 13.492834], [0.630705, 5.133059, 13.881964], [3.165691, 6.923861, 12.350714], [1.897467, 8.967153, 11.8592], [3.15958, 3.622151, 11.432963], [1.895507, 5.651003, 10.676553], [3.161339, 7.741925, 10.016918], [1.893924, 2.344355, 9.604297], [3.158888, 4.42893, 8.9468], [1.895636, 6.461162, 8.199086], [3.159817, 1.111517, 7.757457], [1.895309, 3.156488, 7.265043], [4.424474, 4.927806, 5.693906], [3.159821, 6.991728, 6.138762], [3.16037, 2.754867, 5.165097], [3.164891, 9.37792, 15.166165], [4.424474, 3.924605, 15.787442], [3.185126, 6.060084, 16.297278], [4.424474, 8.140051, 16.934961], [3.163527, 2.656394, 17.561777], [4.424474, 4.787818, 18.129049], [3.165243, 6.88344, 18.729616], [4.424474, 8.981511, 19.334039], [5.689526, 1.118441, 0.320022], [6.951661, 3.214908, 0.930541], [5.690563, 5.309574, 1.521598], [6.953157, 7.439109, 2.095412], [5.688173, 1.955819, 2.717771], [6.953754, 4.036481, 3.337718], [5.68889, 6.164318, 3.851646], [6.95355, 0.713081, 4.484062], [4.424474, 7.340677, 14.453486], [4.424474, 3.084068, 13.496806], [3.165986, 5.149835, 13.927242], [5.683258, 6.923861, 12.350714], [4.424474, 8.973562, 11.867445], [5.689368, 3.622151, 11.432963], [4.424474, 5.649877, 10.672034], [5.68761, 7.741925, 10.016918], [4.424474, 2.342922, 9.60822], [5.69006, 4.42893, 8.9468], [4.424474, 6.459795, 8.197345], [5.689132, 1.111517, 7.757457], [4.424474, 3.155971, 7.267211], [6.953521, 4.928478, 5.693476], [5.689127, 6.991728, 6.138762], [5.688579, 2.754867, 5.165097]]}, "relaxed_by_dft_angstrom": {"symbols": ["Cu", "Cu", "Cu", "Cu", "Cu", "Cu", "Cu", "Cu", "Cu", "Cu", "Cu", "Cu", "Cu", "Cu", "Cu", "Cu", "Cu", "Cu", "Cu", "Cu", "Cu", "Cu", "Cu", "Cu", "Cu", "Cu", "Cu", "Cu", "Cu", "Cu", "Cu", "Cu", "Cu", "Cu", "Ir", "Cu", "Cu", "Cu", "Cu", "Cu", "Cu", "Cu", "Cu", "Cu", "Cu", "Cu", "Cu", "Cu", "Cu", "Cu", "Cu", "Cu", "Cu", "Cu", "Cu", "Cu", "Cu", "Cu", "Cu", "Cu", "Cu", "Cu", "Cu", "Cu", "Cu", "Cu", "Cu", "Cu", "Cu", "Cu", "Cu", "Cu", "Cu", "Cu", "Cu", "Cu", "Cu", "Cu", "Cu", "Cu", "Cu", "Cu", "Cu", "Cu", "Cu", "Cu", "Cu", "Cu", "Cu", "Cu", "Cu", "Cu", "Cu", "Cu", "Cu", "Cu"], "cell": [[7.587539, 0.0, 0.0], [0.0, 7.587539, 0.0], [0.0, 2.402721, 19.598203]], "positions": [[5.684164, 9.380162, 15.162135], [6.942536, 3.898502, 15.776233], [5.662319, 6.058758, 16.306842], [6.938634, 8.168287, 16.936211], [5.685163, 2.658008, 17.558779], [6.94419, 4.776481, 18.13958], [5.68632, 6.884658, 18.722946], [6.953926, 8.988188, 19.333912], [0.630705, 1.115981, 0.324165], [1.898046, 3.213981, 0.926562], [0.630705, 5.30536, 1.514922], [1.894834, 7.436001, 2.094569], [0.630705, 1.951756, 2.716067], [1.894171, 4.037525, 3.329609], [0.630705, 6.165792, 3.852507], [1.896406, 0.708376, 4.482639], [6.945215, 7.345403, 14.443234], [6.947432, 3.077262, 13.489522], [5.684422, 5.15791, 13.949501], [0.630705, 6.931881, 12.350728], [6.95268, 8.971445, 11.860215], [0.630705, 3.624591, 11.430647], [6.953233, 5.651211, 10.675211], [0.630705, 7.74543, 10.023371], [6.955777, 2.344471, 9.601991], [0.630705, 4.430219, 8.942879], [6.952018, 6.466418, 8.212106], [0.630705, 1.104486, 7.766901], [6.954514, 3.149276, 7.259763], [1.895455, 4.92371, 5.683425], [0.630705, 6.985056, 6.144661], [0.630705, 2.758027, 5.152242], [0.630705, 9.378219, 15.162217], [1.906413, 3.898502, 15.776233], [0.630705, 6.05554, 16.284294], [1.910314, 8.168287, 16.936211], [0.630705, 2.659248, 17.557575], [1.904759, 4.776481, 18.13958], [0.630705, 6.887934, 18.731623], [1.895023, 8.988188, 19.333912], [3.160922, 1.112706, 0.319757], [4.424474, 3.212052, 0.923846], [3.158472, 5.309244, 1.513346], [4.424474, 7.437196, 2.094631], [3.159678, 1.951473, 2.713524], [4.424474, 4.038731, 3.324977], [3.159948, 6.162813, 3.851451], [4.424474, 0.7102, 4.48274], [1.903734, 7.345403, 14.443234], [1.901517, 3.077262, 13.489522], [0.630705, 5.136638, 13.887], [3.166552, 6.923386, 12.357707], [1.896269, 8.971445, 11.860215], [3.159475, 3.62183, 11.424316], [1.895716, 5.651211, 10.675211], [3.161113, 7.746516, 10.027895], [1.893171, 2.344471, 9.601991], [3.159587, 4.426254, 8.945781], [1.89693, 6.466418, 8.212106], [3.160037, 1.106758, 7.768013], [1.894434, 3.149276, 7.259763], [4.424474, 4.923928, 5.686047], [3.160052, 6.986531, 6.143019], [3.160522, 2.762155, 5.149994], [3.164785, 9.380162, 15.162135], [4.424474, 3.923054, 15.791501], [3.18663, 6.058758, 16.306842], [4.424474, 8.143867, 16.93238], [3.163786, 2.658008, 17.558779], [4.424474, 4.789909, 18.134233], [3.162629, 6.884658, 18.722946], [4.424474, 8.980607, 19.330721], [5.688027, 1.112706, 0.319757], [6.950903, 3.213981, 0.926562], [5.690477, 5.309244, 1.513346], [6.954115, 7.436001, 2.094569], [5.689271, 1.951473, 2.713524], [6.954777, 4.037525, 3.329609], [5.689001, 6.162813, 3.851451], [6.952542, 0.708376, 4.482639], [4.424474, 7.334577, 14.467516], [4.424474, 3.099733, 13.495996], [3.164526, 5.15791, 13.949501], [5.682397, 6.923386, 12.357707], [4.424474, 8.97945, 11.871631], [5.689473, 3.62183, 11.424316], [4.424474, 5.653431, 10.668803], [5.687835, 7.746516, 10.027895], [4.424474, 2.341771, 9.60909], [5.689361, 4.426254, 8.945781], [4.424474, 6.465155, 8.211412], [5.688912, 1.106758, 7.768013], [4.424474, 3.147858, 7.261923], [6.953494, 4.92371, 5.683425], [5.688896, 6.986531, 6.143019], [5.688427, 2.762155, 5.149994]]}}, {"cell": "clean Σ5(100) twist boundary", "dft_version": "0.2.0", "k_mesh": [4, 4, 2], "energy_eV": -663116.5369925527, "stress_GPa": [[1.9178, -0.0, -0.0], [-0.0, 1.9178, -0.0], [-0.0, -0.0, 0.3681]], "total_site_moment_bohr_magnetons": 0.0, "start_made_by": "relaxation in the learned potential PET-OMat", "start_angstrom": {"symbols": ["Cu", "Cu", "Cu", "Cu", "Cu", "Cu", "Cu", "Cu", "Cu", "Cu", "Cu", "Cu", "Cu", "Cu", "Cu", "Cu", "Cu", "Cu", "Cu", "Cu", "Cu", "Cu", "Cu", "Cu", "Cu", "Cu", "Cu", "Cu", "Cu", "Cu", "Cu", "Cu", "Cu", "Cu", "Cu", "Cu", "Cu", "Cu", "Cu", "Cu", "Cu", "Cu", "Cu", "Cu", "Cu", "Cu", "Cu", "Cu", "Cu", "Cu", "Cu", "Cu", "Cu", "Cu", "Cu", "Cu", "Cu", "Cu", "Cu", "Cu", "Cu", "Cu", "Cu", "Cu", "Cu", "Cu", "Cu", "Cu", "Cu", "Cu", "Cu", "Cu", "Cu", "Cu", "Cu", "Cu", "Cu", "Cu", "Cu", "Cu", "Cu", "Cu", "Cu", "Cu", "Cu", "Cu", "Cu", "Cu", "Cu", "Cu", "Cu", "Cu", "Cu", "Cu", "Cu", "Cu", "Cu", "Cu", "Cu", "Cu"], "cell": [[7.587539, -2.52918, 0.0], [2.52918, 7.587539, 0.0], [0.0, 0.0, 18.470154]], "positions": [[7.261656, 2.404228, 14.941692], [2.287667, 2.34322, 14.941692], [2.275986, 4.945088, 14.718425], [9.851844, 5.017777, 14.941692], [7.407034, -0.10159, 14.941692], [8.618643, 3.662441, 16.676034], [3.520868, 3.698556, 16.676034], [6.051698, 1.131611, 16.676034], [1.011396, 1.151319, 16.74681], [8.616992, 1.171027, 16.676034], [9.851674, 4.936952, 0.010568], [7.326209, -0.10142, 0.010568], [7.342481, 2.404058, 0.010568], [2.287837, 2.424045, 0.010568], [2.275986, 4.945088, 0.010568], [1.011396, 1.151319, 1.74448], [8.616992, 1.171027, 1.815255], [8.618643, 3.662441, 1.815255], [3.520868, 3.698556, 1.815255], [6.051698, 1.131611, 1.815255], [2.287667, 2.34322, 3.549598], [2.275986, 4.945088, 3.772865], [4.793484, 2.488598, 3.549598], [7.407034, -0.10159, 3.549598], [7.261656, 2.404228, 3.549598], [8.144241, 2.110033, 12.784675], [2.581862, 3.225805, 12.784675], [9.557648, 4.135192, 12.784675], [6.524449, 0.192605, 12.784675], [1.011396, 1.151319, 13.007942], [2.275986, 4.945088, 10.979556], [4.32593, 3.430202, 11.050332], [6.320052, 1.936674, 11.050332], [8.348638, 0.365964, 11.050332], [7.81358, 3.930795, 11.050332], [6.58921, 0.144246, 9.245645], [1.011396, 1.151319, 9.245645], [8.07948, 2.158392, 9.245645], [2.533503, 3.161043, 9.245645], [9.606008, 4.199954, 9.245645], [8.348638, 0.365964, 7.440958], [2.755221, 1.401616, 7.440958], [2.275986, 4.945088, 7.511734], [4.32593, 3.430202, 7.440958], [6.320052, 1.936674, 7.440958], [2.581862, 3.225805, 5.706615], [9.557648, 4.135192, 5.706615], [6.524449, 0.192605, 5.706615], [1.011396, 1.151319, 5.483348], [8.144241, 2.110033, 5.706615], [2.203297, -0.124952, 14.941692], [7.346026, 4.872399, 14.941692], [4.805165, -0.113271, 14.718425], [4.793484, 2.488598, 14.941692], [4.877854, 4.956769, 14.941692], [3.560284, 1.133261, 16.676034], [6.050047, -1.359803, 16.676034], [3.522518, 6.18997, 16.676034], [6.069755, 3.680498, 16.74681], [6.087813, 6.229386, 16.676034], [4.793315, 2.407773, 0.010568], [4.797029, 4.956939, 0.010568], [2.284122, -0.125121, 0.010568], [7.346196, 4.953224, 0.010568], [4.805165, -0.113271, 0.010568], [6.069755, 3.680498, 1.74448], [6.087813, 6.229386, 1.815255], [3.560284, 1.133261, 1.815255], [6.050047, -1.359803, 1.815255], [3.522518, 6.18997, 1.815255], [7.346026, 4.872399, 3.549598], [4.805165, -0.113271, 3.772865], [9.851844, 5.017777, 3.549598], [4.877854, 4.956769, 3.549598], [2.203297, -0.124952, 3.549598], [3.085882, -0.419147, 12.784675], [7.640221, 5.754985, 12.784675], [4.499289, 1.606012, 12.784675], [3.995269, 5.250964, 12.784675], [6.069755, 3.680498, 13.007942], [4.805165, -0.113271, 10.979556], [6.85511, -1.628157, 11.050332], [3.790872, 6.995033, 11.050332], [5.819459, 5.424323, 11.050332], [2.755221, 1.401616, 11.050332], [4.060031, 5.202605, 9.245645], [6.069755, 3.680498, 9.245645], [3.021121, -0.370788, 9.245645], [7.591862, 5.690223, 9.245645], [4.547649, 1.670774, 9.245645], [5.819459, 5.424323, 7.440958], [7.81358, 3.930795, 7.440958], [4.805165, -0.113271, 7.511734], [6.85511, -1.628157, 7.440958], [3.790872, 6.995033, 7.440958], [7.640221, 5.754985, 5.706615], [4.499289, 1.606012, 5.706615], [3.995269, 5.250964, 5.706615], [6.069755, 3.680498, 5.483348], [3.085882, -0.419147, 5.706615]]}, "relaxed_by_dft_angstrom": {"symbols": ["Cu", "Cu", "Cu", "Cu", "Cu", "Cu", "Cu", "Cu", "Cu", "Cu", "Cu", "Cu", "Cu", "Cu", "Cu", "Cu", "Cu", "Cu", "Cu", "Cu", "Cu", "Cu", "Cu", "Cu", "Cu", "Cu", "Cu", "Cu", "Cu", "Cu", "Cu", "Cu", "Cu", "Cu", "Cu", "Cu", "Cu", "Cu", "Cu", "Cu", "Cu", "Cu", "Cu", "Cu", "Cu", "Cu", "Cu", "Cu", "Cu", "Cu", "Cu", "Cu", "Cu", "Cu", "Cu", "Cu", "Cu", "Cu", "Cu", "Cu", "Cu", "Cu", "Cu", "Cu", "Cu", "Cu", "Cu", "Cu", "Cu", "Cu", "Cu", "Cu", "Cu", "Cu", "Cu", "Cu", "Cu", "Cu", "Cu", "Cu", "Cu", "Cu", "Cu", "Cu", "Cu", "Cu", "Cu", "Cu", "Cu", "Cu", "Cu", "Cu", "Cu", "Cu", "Cu", "Cu", "Cu", "Cu", "Cu", "Cu"], "cell": [[7.587539, -2.52918, 0.0], [2.52918, 7.587539, 0.0], [0.0, 0.0, 18.470154]], "positions": [[7.261656, 2.404228, 14.941692], [2.287667, 2.34322, 14.941692], [2.275986, 4.945088, 14.718425], [9.851844, 5.017777, 14.941692], [7.407034, -0.10159, 14.941692], [8.618643, 3.662441, 16.676035], [3.520868, 3.698556, 16.676035], [6.051698, 1.131611, 16.676035], [1.011396, 1.151319, 16.74681], [8.616992, 1.171027, 16.676035], [9.851674, 4.936952, 0.010568], [7.326209, -0.10142, 0.010568], [7.342481, 2.404058, 0.010568], [2.287836, 2.424045, 0.010568], [2.275986, 4.945088, 0.010568], [1.011396, 1.151319, 1.744479], [8.616992, 1.171027, 1.815255], [8.618643, 3.662441, 1.815255], [3.520868, 3.698556, 1.815255], [6.051698, 1.131611, 1.815255], [2.287667, 2.34322, 3.549598], [2.275986, 4.945088, 3.772865], [4.793484, 2.488598, 3.549598], [7.407034, -0.10159, 3.549598], [7.261656, 2.404228, 3.549598], [8.144241, 2.110032, 12.784675], [2.581862, 3.225805, 12.784675], [9.557649, 4.135192, 12.784675], [6.524449, 0.192605, 12.784675], [1.011396, 1.151319, 13.007942], [2.275986, 4.945088, 10.979556], [4.32593, 3.430202, 11.050332], [6.320052, 1.936674, 11.050332], [8.348638, 0.365964, 11.050332], [7.81358, 3.930795, 11.050332], [6.58921, 0.144246, 9.245645], [1.011396, 1.151319, 9.245645], [8.07948, 2.158392, 9.245645], [2.533503, 3.161043, 9.245645], [9.606008, 4.199954, 9.245645], [8.348638, 0.365964, 7.440958], [2.755221, 1.401616, 7.440958], [2.275986, 4.945088, 7.511733], [4.32593, 3.430202, 7.440958], [6.320052, 1.936674, 7.440958], [2.581862, 3.225805, 5.706615], [9.557649, 4.135192, 5.706615], [6.524449, 0.192605, 5.706615], [1.011396, 1.151319, 5.483348], [8.144241, 2.110032, 5.706615], [2.203297, -0.124952, 14.941692], [7.346026, 4.872399, 14.941692], [4.805165, -0.113271, 14.718425], [4.793484, 2.488598, 14.941692], [4.877854, 4.956769, 14.941692], [3.560283, 1.133261, 16.676035], [6.050047, -1.359803, 16.676035], [3.522518, 6.18997, 16.676035], [6.069755, 3.680498, 16.74681], [6.087813, 6.229386, 16.676035], [4.793315, 2.407773, 0.010568], [4.797029, 4.956939, 0.010568], [2.284122, -0.125122, 0.010568], [7.346196, 4.953224, 0.010568], [4.805165, -0.113271, 0.010568], [6.069755, 3.680498, 1.744479], [6.087813, 6.229386, 1.815255], [3.560283, 1.133261, 1.815255], [6.050047, -1.359803, 1.815255], [3.522518, 6.18997, 1.815255], [7.346026, 4.872399, 3.549598], [4.805165, -0.113271, 3.772865], [9.851844, 5.017777, 3.549598], [4.877854, 4.956769, 3.549598], [2.203297, -0.124952, 3.549598], [3.085882, -0.419147, 12.784675], [7.640221, 5.754985, 12.784675], [4.499289, 1.606012, 12.784675], [3.995269, 5.250964, 12.784675], [6.069755, 3.680498, 13.007942], [4.805165, -0.113271, 10.979556], [6.85511, -1.628158, 11.050332], [3.790872, 6.995033, 11.050332], [5.819459, 5.424323, 11.050332], [2.755221, 1.401616, 11.050332], [4.060031, 5.202605, 9.245645], [6.069755, 3.680498, 9.245645], [3.02112, -0.370788, 9.245645], [7.591862, 5.690223, 9.245645], [4.547648, 1.670774, 9.245645], [5.819459, 5.424323, 7.440958], [7.81358, 3.930795, 7.440958], [4.805165, -0.113271, 7.511733], [6.85511, -1.628158, 7.440958], [3.790872, 6.995033, 7.440958], [7.640221, 5.754985, 5.706615], [4.499289, 1.606012, 5.706615], [3.995269, 5.250964, 5.706615], [6.069755, 3.680498, 5.483348], [3.085882, -0.419147, 5.706615]]}}, {"cell": "Σ5(100) twist boundary with one Ir", "site": "in place of one Cu, 0.0 Å from site 2, 12 neighbours at 2.62–2.64 Å and the next at 3.53", "energy_from_the_grain_eV": -0.217, "k_mesh": [4, 4, 2], "energy_eV": -668433.9734979584, "stress_GPa": [[1.6778, -0.0, -0.0], [-0.0, 1.6778, -0.0], [-0.0, -0.0, 0.1415]], "total_site_moment_bohr_magnetons": 0.0, "start_made_by": "relaxation in the learned potential PET-OMat", "start_angstrom": {"symbols": ["Cu", "Cu", "Cu", "Cu", "Cu", "Cu", "Cu", "Cu", "Cu", "Cu", "Cu", "Cu", "Cu", "Cu", "Cu", "Cu", "Cu", "Cu", "Cu", "Cu", "Cu", "Ir", "Cu", "Cu", "Cu", "Cu", "Cu", "Cu", "Cu", "Cu", "Cu", "Cu", "Cu", "Cu", "Cu", "Cu", "Cu", "Cu", "Cu", "Cu", "Cu", "Cu", "Cu", "Cu", "Cu", "Cu", "Cu", "Cu", "Cu", "Cu", "Cu", "Cu", "Cu", "Cu", "Cu", "Cu", "Cu", "Cu", "Cu", "Cu", "Cu", "Cu", "Cu", "Cu", "Cu", "Cu", "Cu", "Cu", "Cu", "Cu", "Cu", "Cu", "Cu", "Cu", "Cu", "Cu", "Cu", "Cu", "Cu", "Cu", "Cu", "Cu", "Cu", "Cu", "Cu", "Cu", "Cu", "Cu", "Cu", "Cu", "Cu", "Cu", "Cu", "Cu", "Cu", "Cu", "Cu", "Cu", "Cu", "Cu"], "cell": [[7.587539, -2.52918, 0.0], [2.52918, 7.587539, 0.0], [0.0, 0.0, 18.470154]], "positions": [[7.261316, 2.40806, 14.944176], [2.28802, 2.345631, 14.944176], [2.276703, 4.948557, 14.721594], [9.852925, 5.022303, 14.944176], [7.408416, -0.096513, 14.944545], [8.619692, 3.666461, 16.677113], [3.521253, 3.701473, 16.677113], [6.050606, 1.13603, 16.676084], [1.012113, 1.154788, 16.747498], [8.617158, 1.174827, 16.677113], [9.853591, 4.94288, 0.00784], [7.328591, -0.092948, 0.01273], [7.340739, 2.408726, 0.00784], [2.287354, 2.425054, 0.00784], [2.276703, 4.948557, 0.004422], [1.012113, 1.154788, 1.746892], [8.60914, 1.172224, 1.810969], [8.617089, 3.674479, 1.810969], [3.523856, 3.693455, 1.810969], [6.045614, 1.137597, 1.813913], [2.282804, 2.332123, 3.557435], [2.276703, 4.948557, 3.769254], [4.793965, 2.482426, 3.552203], [7.398111, -0.097885, 3.552203], [7.247808, 2.413276, 3.557435], [8.145307, 2.112167, 12.789356], [2.583913, 3.229623, 12.789356], [9.557032, 4.138312, 12.789356], [6.525502, 0.194277, 12.788809], [1.012113, 1.154788, 13.01269], [2.276703, 4.948557, 10.985416], [4.327026, 3.434302, 11.056957], [6.32209, 1.940129, 11.056855], [8.349987, 0.369054, 11.056957], [7.813919, 3.933632, 11.056957], [6.589876, 0.146552, 9.256345], [1.012113, 1.154788, 9.255129], [8.08033, 2.160667, 9.252382], [2.535413, 3.164645, 9.252382], [9.605532, 4.203289, 9.252382], [8.348443, 0.365649, 7.451991], [2.759139, 1.408716, 7.451041], [2.276703, 4.948557, 7.522485], [4.330431, 3.432758, 7.451991], [6.324401, 1.936941, 7.451041], [2.588071, 3.220322, 5.719688], [9.552874, 4.147612, 5.719688], [6.524115, 0.184431, 5.718244], [1.012113, 1.154788, 5.494194], [8.136007, 2.108009, 5.719688], [2.203349, -0.123092, 14.944545], [7.348352, 4.875203, 14.944545], [4.805882, -0.109802, 14.718788], [4.792593, 2.492731, 14.944545], [4.879629, 4.959874, 14.944176], [3.56005, 1.134921, 16.676084], [6.051715, -1.354525, 16.676084], [3.523787, 6.193107, 16.677113], [6.070472, 3.683967, 16.747498], [6.090339, 6.231904, 16.676084], [4.789028, 2.412906, 0.01273], [4.800206, 4.959208, 0.00784], [2.283174, -0.126657, 0.01273], [7.351917, 4.955028, 0.01273], [4.805882, -0.109802, 0.006361], [6.070472, 3.683967, 1.746892], [6.095331, 6.230338, 1.813913], [3.558483, 1.129929, 1.813913], [6.053282, -1.349534, 1.813913], [3.531805, 6.195711, 1.810969], [7.34698, 4.885508, 3.552203], [4.805882, -0.109802, 3.778962], [9.858141, 5.035811, 3.557435], [4.893137, 4.954658, 3.557435], [2.213654, -0.121719, 3.552203], [3.086263, -0.413882, 12.788809], [7.639142, 5.758117, 12.788809], [4.501803, 1.609817, 12.788809], [3.995637, 5.255767, 12.789356], [6.070472, 3.683967, 13.01269], [4.805882, -0.109802, 10.987258], [6.855814, -1.62601, 11.056855], [3.790958, 6.99888, 11.056957], [5.818855, 5.427805, 11.056855], [2.755951, 1.406405, 11.056855], [4.060615, 5.207267, 9.252382], [6.070472, 3.683967, 9.255129], [3.021889, -0.366157, 9.256345], [7.591417, 5.693743, 9.256345], [4.549528, 1.674191, 9.256345], [5.816544, 5.430994, 7.451041], [7.810514, 3.935176, 7.451991], [4.805882, -0.109802, 7.525882], [6.852626, -1.628321, 7.451041], [3.792502, 7.002285, 7.451991], [7.629296, 5.759504, 5.718244], [4.511649, 1.60843, 5.718244], [4.004938, 5.259925, 5.719688], [6.070472, 3.683967, 5.494194], [3.08765, -0.404035, 5.718244]]}, "relaxed_by_dft_angstrom": {"symbols": ["Cu", "Cu", "Cu", "Cu", "Cu", "Cu", "Cu", "Cu", "Cu", "Cu", "Cu", "Cu", "Cu", "Cu", "Cu", "Cu", "Cu", "Cu", "Cu", "Cu", "Cu", "Ir", "Cu", "Cu", "Cu", "Cu", "Cu", "Cu", "Cu", "Cu", "Cu", "Cu", "Cu", "Cu", "Cu", "Cu", "Cu", "Cu", "Cu", "Cu", "Cu", "Cu", "Cu", "Cu", "Cu", "Cu", "Cu", "Cu", "Cu", "Cu", "Cu", "Cu", "Cu", "Cu", "Cu", "Cu", "Cu", "Cu", "Cu", "Cu", "Cu", "Cu", "Cu", "Cu", "Cu", "Cu", "Cu", "Cu", "Cu", "Cu", "Cu", "Cu", "Cu", "Cu", "Cu", "Cu", "Cu", "Cu", "Cu", "Cu", "Cu", "Cu", "Cu", "Cu", "Cu", "Cu", "Cu", "Cu", "Cu", "Cu", "Cu", "Cu", "Cu", "Cu", "Cu", "Cu", "Cu", "Cu", "Cu", "Cu"], "cell": [[7.587539, -2.52918, 0.0], [2.52918, 7.587539, 0.0], [0.0, 0.0, 18.470154]], "positions": [[7.261316, 2.40806, 14.944176], [2.28802, 2.345631, 14.944176], [2.276703, 4.948557, 14.721594], [9.852925, 5.022303, 14.944176], [7.408416, -0.096513, 14.944545], [8.619692, 3.666461, 16.677113], [3.521253, 3.701473, 16.677113], [6.050606, 1.13603, 16.676084], [1.012113, 1.154788, 16.747498], [8.617158, 1.174827, 16.677113], [9.853591, 4.94288, 0.00784], [7.328591, -0.092948, 0.01273], [7.340739, 2.408726, 0.00784], [2.287354, 2.425054, 0.00784], [2.276703, 4.948557, 0.004422], [1.012113, 1.154788, 1.746892], [8.60914, 1.172224, 1.810969], [8.617089, 3.674479, 1.810969], [3.523856, 3.693455, 1.810969], [6.045614, 1.137597, 1.813913], [2.282804, 2.332123, 3.557435], [2.276703, 4.948557, 3.769254], [4.793965, 2.482426, 3.552203], [7.398111, -0.097885, 3.552203], [7.247808, 2.413276, 3.557435], [8.145307, 2.112167, 12.789356], [2.583913, 3.229623, 12.789356], [9.557032, 4.138312, 12.789356], [6.525502, 0.194277, 12.788809], [1.012113, 1.154788, 13.01269], [2.276703, 4.948557, 10.985416], [4.327026, 3.434302, 11.056957], [6.32209, 1.940129, 11.056855], [8.349987, 0.369054, 11.056957], [7.813919, 3.933632, 11.056957], [6.589876, 0.146552, 9.256345], [1.012113, 1.154788, 9.255129], [8.08033, 2.160667, 9.252382], [2.535413, 3.164645, 9.252382], [9.605532, 4.203289, 9.252382], [8.348443, 0.365649, 7.451991], [2.759139, 1.408716, 7.451041], [2.276703, 4.948557, 7.522485], [4.330431, 3.432758, 7.451991], [6.324401, 1.936941, 7.451041], [2.588071, 3.220322, 5.719688], [9.552874, 4.147612, 5.719688], [6.524115, 0.184431, 5.718244], [1.012113, 1.154788, 5.494194], [8.136007, 2.108009, 5.719688], [2.203349, -0.123092, 14.944545], [7.348352, 4.875203, 14.944545], [4.805882, -0.109802, 14.718788], [4.792593, 2.492731, 14.944545], [4.879629, 4.959874, 14.944176], [3.56005, 1.134921, 16.676084], [6.051715, -1.354526, 16.676084], [3.523787, 6.193107, 16.677113], [6.070472, 3.683967, 16.747498], [6.090339, 6.231904, 16.676084], [4.789028, 2.412906, 0.01273], [4.800206, 4.959208, 0.00784], [2.283174, -0.126657, 0.01273], [7.351917, 4.955028, 0.01273], [4.805882, -0.109802, 0.006361], [6.070472, 3.683967, 1.746892], [6.095331, 6.230337, 1.813913], [3.558483, 1.129929, 1.813913], [6.053282, -1.349534, 1.813913], [3.531805, 6.19571, 1.810969], [7.34698, 4.885508, 3.552203], [4.805882, -0.109802, 3.778962], [9.858141, 5.035811, 3.557435], [4.893137, 4.954658, 3.557435], [2.213654, -0.12172, 3.552203], [3.086263, -0.413882, 12.788809], [7.639142, 5.758117, 12.788809], [4.501803, 1.609817, 12.788809], [3.995637, 5.255767, 12.789356], [6.070472, 3.683967, 13.01269], [4.805882, -0.109802, 10.987258], [6.855814, -1.62601, 11.056855], [3.790958, 6.99888, 11.056957], [5.818855, 5.427805, 11.056855], [2.755951, 1.406405, 11.056855], [4.060615, 5.207267, 9.252382], [6.070472, 3.683967, 9.255129], [3.021889, -0.366157, 9.256345], [7.591417, 5.693743, 9.256345], [4.549528, 1.674191, 9.256345], [5.816544, 5.430993, 7.451041], [7.810514, 3.935176, 7.451991], [4.805882, -0.109802, 7.525882], [6.852626, -1.628321, 7.451041], [3.792502, 7.002285, 7.451991], [7.629296, 5.759504, 5.718244], [4.511649, 1.60843, 5.718244], [4.004938, 5.259925, 5.719688], [6.070472, 3.683967, 5.494194], [3.08765, -0.404036, 5.718244]]}}, {"cell": "Σ5(100) twist boundary with one Ir", "site": "in place of one Cu, 0.0 Å from site 3, with like sites only 2.49 Å apart, 12 neighbours at 2.52–2.64 Å and the next at 3.52", "energy_from_the_grain_eV": -0.11, "k_mesh": [4, 4, 2], "energy_eV": -668433.8627045798, "stress_GPa": [[1.4812, -0.0145, 0.1003], [-0.0145, 1.4982, 0.0351], [0.1003, 0.0351, -0.1556]], "total_site_moment_bohr_magnetons": 0.0, "start_made_by": "relaxation in the learned potential PET-OMat", "start_angstrom": {"symbols": ["Cu", "Cu", "Cu", "Cu", "Cu", "Cu", "Cu", "Cu", "Cu", "Cu", "Cu", "Cu", "Cu", "Cu", "Cu", "Cu", "Cu", "Cu", "Cu", "Cu", "Cu", "Cu", "Cu", "Cu", "Cu", "Cu", "Cu", "Cu", "Cu", "Cu", "Cu", "Cu", "Cu", "Cu", "Cu", "Cu", "Cu", "Cu", "Cu", "Cu", "Cu", "Cu", "Cu", "Cu", "Cu", "Cu", "Cu", "Cu", "Cu", "Cu", "Cu", "Cu", "Cu", "Cu", "Cu", "Ir", "Cu", "Cu", "Cu", "Cu", "Cu", "Cu", "Cu", "Cu", "Cu", "Cu", "Cu", "Cu", "Cu", "Cu", "Cu", "Cu", "Cu", "Cu", "Cu", "Cu", "Cu", "Cu", "Cu", "Cu", "Cu", "Cu", "Cu", "Cu", "Cu", "Cu", "Cu", "Cu", "Cu", "Cu", "Cu", "Cu", "Cu", "Cu", "Cu", "Cu", "Cu", "Cu", "Cu", "Cu"], "cell": [[7.587539, -2.52918, 0.0], [2.52918, 7.587539, 0.0], [0.0, 0.0, 18.470154]], "positions": [[7.25595, 2.382863, 14.930424], [2.24128, 2.350513, 14.904178], [2.269216, 4.955783, 14.712813], [9.811383, 5.008264, 14.939385], [7.372693, -0.125297, 14.947011], [8.597912, 3.646098, 16.680813], [3.502172, 3.696174, 16.676303], [6.071164, 1.116004, 16.688967], [0.966904, 1.132893, 16.746303], [8.596988, 1.160538, 16.676682], [9.82617, 4.917297, 0.026759], [7.313383, -0.121647, 0.029552], [7.337933, 2.384328, 0.028549], [2.264829, 2.412264, 0.031573], [2.259101, 4.93072, 0.023077], [0.997618, 1.129579, 1.765571], [8.607206, 1.150453, 1.832204], [8.603765, 3.639845, 1.837796], [3.503465, 3.678792, 1.832762], [6.039608, 1.111109, 1.832968], [2.275774, 2.32505, 3.569576], [2.268099, 4.941687, 3.787034], [4.781784, 2.470988, 3.558188], [7.392436, -0.129333, 3.554559], [7.247181, 2.375904, 3.572489], [8.165542, 2.137059, 12.779182], [2.607566, 3.258087, 12.772585], [9.585912, 4.155626, 12.771213], [6.540793, 0.223391, 12.782597], [1.009305, 1.171438, 12.990366], [2.298423, 4.973309, 10.974195], [4.347685, 3.466126, 11.04557], [6.344042, 1.964111, 11.043133], [8.36636, 0.393223, 11.047914], [7.8338, 3.957643, 11.051752], [6.608858, 0.170158, 9.246005], [1.030615, 1.180009, 9.245285], [8.099991, 2.185023, 9.245585], [2.552371, 3.189345, 9.245634], [9.624523, 4.226936, 9.244], [8.366217, 0.391096, 7.441757], [2.772422, 1.430521, 7.447628], [2.297624, 4.968566, 7.516693], [4.344081, 3.459925, 7.445627], [6.338541, 1.962645, 7.449823], [2.603241, 3.250102, 5.707908], [9.577364, 4.156768, 5.72584], [6.540363, 0.226217, 5.708666], [1.01741, 1.166694, 5.495333], [8.162908, 2.140825, 5.721246], [2.152909, -0.169595, 14.904974], [7.322716, 4.853023, 14.937702], [4.786872, -0.123309, 14.709018], [4.791872, 2.482085, 14.921998], [4.857548, 4.925122, 14.946418], [3.536771, 1.106754, 16.665871], [6.028312, -1.384321, 16.69008], [3.493659, 6.167288, 16.681025], [6.06246, 3.658029, 16.754351], [6.060432, 6.169377, 16.685543], [4.789982, 2.392906, 0.036354], [4.778299, 4.929397, 0.027014], [2.250386, -0.159043, 0.036607], [7.327729, 4.922042, 0.029756], [4.795596, -0.149319, 0.038129], [6.059007, 3.655564, 1.76108], [6.070948, 6.207141, 1.838523], [3.54331, 1.10915, 1.842857], [6.030058, -1.381945, 1.828608], [3.506301, 6.172079, 1.827034], [7.331169, 4.853192, 3.567801], [4.796524, -0.119039, 3.784967], [9.834333, 5.001129, 3.560105], [4.860534, 4.927305, 3.554127], [2.180911, -0.155612, 3.575408], [3.109669, -0.377185, 12.763832], [7.668132, 5.776839, 12.796412], [4.526489, 1.636661, 12.753885], [4.023216, 5.293193, 12.788046], [6.080743, 3.696036, 13.005644], [4.829088, -0.090834, 10.976087], [6.871003, -1.602724, 11.044116], [3.811785, 7.022524, 11.041899], [5.845336, 5.451305, 11.052705], [2.772545, 1.433205, 11.0429], [4.08269, 5.231362, 9.246774], [6.090309, 3.70907, 9.247507], [3.042983, -0.344264, 9.246059], [7.610833, 5.715261, 9.246143], [4.56679, 1.699318, 9.246977], [5.839337, 5.450102, 7.440992], [7.829523, 3.957893, 7.445982], [4.826066, -0.089565, 7.51745], [6.872062, -1.600209, 7.444263], [3.810601, 7.022246, 7.449807], [7.66116, 5.777629, 5.706027], [4.518411, 1.629462, 5.725283], [4.01368, 5.287644, 5.70859], [6.075062, 3.694076, 5.492402], [3.105715, -0.38462, 5.721735]]}, "relaxed_by_dft_angstrom": {"symbols": ["Cu", "Cu", "Cu", "Cu", "Cu", "Cu", "Cu", "Cu", "Cu", "Cu", "Cu", "Cu", "Cu", "Cu", "Cu", "Cu", "Cu", "Cu", "Cu", "Cu", "Cu", "Cu", "Cu", "Cu", "Cu", "Cu", "Cu", "Cu", "Cu", "Cu", "Cu", "Cu", "Cu", "Cu", "Cu", "Cu", "Cu", "Cu", "Cu", "Cu", "Cu", "Cu", "Cu", "Cu", "Cu", "Cu", "Cu", "Cu", "Cu", "Cu", "Cu", "Cu", "Cu", "Cu", "Cu", "Ir", "Cu", "Cu", "Cu", "Cu", "Cu", "Cu", "Cu", "Cu", "Cu", "Cu", "Cu", "Cu", "Cu", "Cu", "Cu", "Cu", "Cu", "Cu", "Cu", "Cu", "Cu", "Cu", "Cu", "Cu", "Cu", "Cu", "Cu", "Cu", "Cu", "Cu", "Cu", "Cu", "Cu", "Cu", "Cu", "Cu", "Cu", "Cu", "Cu", "Cu", "Cu", "Cu", "Cu", "Cu"], "cell": [[7.587539, -2.52918, 0.0], [2.52918, 7.587539, 0.0], [0.0, 0.0, 18.470154]], "positions": [[7.258067, 2.384142, 14.930247], [2.241839, 2.361042, 14.905647], [2.268146, 4.956577, 14.711975], [9.810176, 5.009138, 14.938324], [7.374794, -0.121266, 14.946108], [8.594105, 3.647591, 16.681927], [3.506832, 3.700999, 16.681182], [6.076914, 1.11477, 16.691981], [0.964108, 1.136797, 16.74597], [8.603006, 1.162726, 16.680133], [9.823179, 4.922323, 0.02628], [7.315282, -0.119443, 0.029787], [7.337198, 2.381296, 0.030963], [2.267376, 2.411651, 0.031764], [2.26093, 4.932379, 0.025623], [0.997536, 1.131643, 1.763589], [8.60822, 1.150482, 1.833507], [8.601928, 3.641299, 1.836779], [3.506357, 3.67988, 1.831556], [6.040677, 1.110781, 1.833823], [2.278788, 2.329223, 3.567542], [2.266737, 4.940769, 3.787347], [4.782943, 2.46768, 3.556881], [7.39169, -0.127348, 3.555801], [7.250208, 2.379083, 3.571782], [8.167327, 2.13784, 12.776982], [2.607049, 3.254205, 12.767266], [9.589864, 4.157255, 12.768424], [6.545812, 0.220068, 12.778652], [1.013314, 1.172981, 12.989498], [2.299121, 4.972143, 10.969127], [4.347873, 3.464604, 11.044649], [6.342778, 1.96409, 11.04577], [8.369714, 0.39229, 11.044073], [7.835276, 3.955682, 11.049971], [6.608747, 0.173715, 9.248128], [1.030573, 1.17908, 9.243861], [8.098489, 2.182188, 9.247068], [2.555497, 3.186372, 9.244057], [9.621432, 4.227842, 9.244358], [8.366401, 0.391536, 7.443458], [2.773796, 1.426949, 7.449971], [2.296077, 4.967673, 7.520563], [4.342438, 3.462728, 7.444949], [6.335607, 1.962308, 7.449664], [2.598909, 3.245897, 5.711253], [9.576152, 4.159136, 5.727623], [6.538257, 0.225178, 5.709692], [1.017856, 1.167908, 5.49558], [8.159405, 2.140657, 5.722222], [2.153264, -0.167281, 14.904611], [7.317982, 4.857079, 14.936394], [4.793089, -0.128169, 14.704034], [4.793895, 2.480803, 14.921396], [4.850488, 4.924607, 14.946989], [3.537838, 1.104408, 16.66696], [6.023266, -1.381303, 16.688772], [3.490112, 6.174026, 16.683692], [6.060484, 3.653086, 16.755511], [6.054277, 6.163244, 16.687077], [4.790027, 2.392028, 0.041004], [4.779205, 4.931599, 0.029579], [2.247572, -0.161085, 0.040633], [7.326307, 4.922179, 0.029641], [4.796715, -0.152209, 0.039177], [6.061304, 3.655976, 1.762511], [6.072328, 6.205108, 1.838323], [3.542623, 1.109079, 1.837307], [6.03465, -1.383001, 1.829771], [3.503172, 6.173597, 1.830763], [7.334056, 4.857554, 3.569612], [4.794959, -0.119616, 3.784181], [9.838168, 4.999737, 3.561516], [4.859689, 4.928626, 3.553727], [2.187956, -0.15062, 3.571905], [3.108514, -0.380646, 12.76449], [7.670393, 5.773685, 12.790279], [4.527135, 1.631779, 12.755867], [4.023038, 5.289924, 12.784584], [6.079732, 3.695732, 13.003938], [4.82786, -0.09167, 10.972972], [6.872252, -1.601316, 11.038621], [3.81139, 7.02327, 11.041813], [5.847246, 5.449814, 11.051476], [2.776254, 1.429065, 11.038621], [4.083079, 5.232883, 9.249128], [6.09013, 3.708334, 9.248099], [3.041113, -0.348661, 9.245712], [7.611576, 5.71355, 9.243974], [4.566981, 1.700224, 9.246157], [5.837374, 5.449432, 7.440862], [7.829872, 3.955242, 7.446871], [4.824068, -0.089648, 7.520285], [6.870508, -1.5963, 7.445695], [3.80644, 7.020636, 7.451128], [7.656415, 5.775843, 5.7107], [4.51724, 1.630341, 5.725479], [4.010122, 5.285106, 5.708155], [6.074483, 3.694853, 5.491896], [3.100391, -0.385925, 5.722673]]}}, {"cell": "Σ5(100) twist boundary with one Ir", "site": "in place of one Cu, 0.0 Å from site 4, 12 neighbours at 2.54–2.57 Å and the next at 3.48", "energy_from_the_grain_eV": -0.045, "k_mesh": [4, 4, 2], "energy_eV": -668433.7949985502, "stress_GPa": [[1.4906, -0.0, -0.0], [-0.0, 1.4906, -0.0], [-0.0, -0.0, -0.2681]], "total_site_moment_bohr_magnetons": 0.0, "start_made_by": "relaxation in the learned potential PET-OMat", "start_angstrom": {"symbols": ["Cu", "Cu", "Cu", "Cu", "Cu", "Cu", "Cu", "Cu", "Cu", "Cu", "Cu", "Cu", "Cu", "Cu", "Cu", "Cu", "Cu", "Cu", "Cu", "Cu", "Cu", "Cu", "Cu", "Cu", "Cu", "Cu", "Cu", "Cu", "Cu", "Cu", "Cu", "Cu", "Cu", "Cu", "Cu", "Cu", "Cu", "Cu", "Cu", "Cu", "Cu", "Cu", "Cu", "Cu", "Cu", "Cu", "Cu", "Cu", "Cu", "Cu", "Cu", "Cu", "Cu", "Cu", "Cu", "Cu", "Cu", "Cu", "Cu", "Cu", "Cu", "Cu", "Cu", "Cu", "Cu", "Cu", "Cu", "Cu", "Cu", "Cu", "Cu", "Cu", "Cu", "Cu", "Cu", "Cu", "Cu", "Cu", "Cu", "Cu", "Cu", "Cu", "Cu", "Cu", "Cu", "Cu", "Cu", "Cu", "Cu", "Cu", "Cu", "Cu", "Ir", "Cu", "Cu", "Cu", "Cu", "Cu", "Cu", "Cu"], "cell": [[7.587539, -2.52918, 0.0], [2.52918, 7.587539, 0.0], [0.0, 0.0, 18.470154]], "positions": [[7.260354, 2.408092, 14.952037], [2.287989, 2.34467, 14.952037], [2.276703, 4.948557, 14.732147], [9.852956, 5.023265, 14.952037], [7.408158, -0.096692, 14.950338], [8.618525, 3.665659, 16.680234], [3.52242, 3.702275, 16.680234], [6.051289, 1.135263, 16.680928], [1.012113, 1.154788, 16.752634], [8.61796, 1.173661, 16.680234], [9.850725, 4.940104, 0.010345], [7.326791, -0.097387, 0.010506], [7.343516, 2.40586, 0.010345], [2.29022, 2.427831, 0.010345], [2.276703, 4.948557, 0.005533], [1.012113, 1.154788, 1.735398], [8.623998, 1.174464, 1.808985], [8.619329, 3.659622, 1.808985], [3.521616, 3.708313, 1.808985], [6.055928, 1.134276, 1.810576], [2.302804, 2.348988, 3.549375], [2.276703, 4.948557, 3.767657], [4.802643, 2.507132, 3.529408], [7.422817, -0.106563, 3.529408], [7.264673, 2.393277, 3.549375], [8.146586, 2.114769, 12.801904], [2.581311, 3.230901, 12.801904], [9.559634, 4.137033, 12.801904], [6.523962, 0.200667, 12.798356], [1.012113, 1.154788, 13.025955], [2.276703, 4.948557, 10.998395], [4.32106, 3.434336, 11.069145], [6.321658, 1.949073, 11.074812], [8.35002, 0.37502, 11.069145], [7.819885, 3.933599, 11.069145], [6.613094, 0.157991, 9.284023], [1.012113, 1.154788, 9.260231], [8.083152, 2.174956, 9.260716], [2.521124, 3.167467, 9.260716], [9.619821, 4.200467, 9.260716], [8.3469, 0.381, 7.446654], [2.730262, 1.409723, 7.441604], [2.276703, 4.948557, 7.52446], [4.31508, 3.431215, 7.446654], [6.325407, 1.965819, 7.441604], [2.552893, 3.233523, 5.711417], [9.588052, 4.134411, 5.711417], [6.53978, 0.230216, 5.669326], [1.012113, 1.154788, 5.476844], [8.149208, 2.143187, 5.711417], [2.203607, -0.122913, 14.950338], [7.348173, 4.875461, 14.950338], [4.805882, -0.109802, 14.72859], [4.792772, 2.492473, 14.950338], [4.880591, 4.959843, 14.952037], [3.560817, 1.135604, 16.680928], [6.050948, -1.355209, 16.680928], [3.522985, 6.194274, 16.680234], [6.070472, 3.683967, 16.752634], [6.089656, 6.232672, 16.680928], [4.793467, 2.411106, 0.010506], [4.797429, 4.962074, 0.010345], [2.284974, -0.122218, 0.010506], [7.347478, 4.956828, 0.010506], [4.805882, -0.109802, 0.011907], [6.070472, 3.683967, 1.735398], [6.085017, 6.233659, 1.810576], [3.561804, 1.140243, 1.810576], [6.049961, -1.359848, 1.810576], [3.516947, 6.19347, 1.808985], [7.338302, 4.860802, 3.529408], [4.805882, -0.109802, 3.738428], [9.838141, 5.018947, 3.549375], [4.876272, 4.974658, 3.549375], [2.188948, -0.113042, 3.529408], [3.087802, -0.420272, 12.798356], [7.645532, 5.759657, 12.798356], [4.495413, 1.608278, 12.798356], [3.994359, 5.253165, 12.801904], [6.070472, 3.683967, 13.025955], [4.805882, -0.109802, 11.000424], [6.864757, -1.625578, 11.074812], [3.790925, 6.992915, 11.069145], [5.819287, 5.418862, 11.074812], [2.747008, 1.405974, 11.074812], [4.057793, 5.192979, 9.260716], [6.070472, 3.683967, 9.260231], [2.99867, -0.377596, 9.284023], [7.602856, 5.670525, 9.284023], [4.538089, 1.69741, 9.284023], [5.815538, 5.402116, 7.441604], [7.825865, 3.93672, 7.446654], [4.805882, -0.109802, 7.515522], [6.881503, -1.629327, 7.441604], [3.794045, 6.986935, 7.446654], [7.67508, 5.743839, 5.669326], [4.465865, 1.624095, 5.669326], [3.991737, 5.224748, 5.711417], [6.070472, 3.683967, 5.476844], [3.071985, -0.44982, 5.669326]]}, "relaxed_by_dft_angstrom": {"symbols": ["Cu", "Cu", "Cu", "Cu", "Cu", "Cu", "Cu", "Cu", "Cu", "Cu", "Cu", "Cu", "Cu", "Cu", "Cu", "Cu", "Cu", "Cu", "Cu", "Cu", "Cu", "Cu", "Cu", "Cu", "Cu", "Cu", "Cu", "Cu", "Cu", "Cu", "Cu", "Cu", "Cu", "Cu", "Cu", "Cu", "Cu", "Cu", "Cu", "Cu", "Cu", "Cu", "Cu", "Cu", "Cu", "Cu", "Cu", "Cu", "Cu", "Cu", "Cu", "Cu", "Cu", "Cu", "Cu", "Cu", "Cu", "Cu", "Cu", "Cu", "Cu", "Cu", "Cu", "Cu", "Cu", "Cu", "Cu", "Cu", "Cu", "Cu", "Cu", "Cu", "Cu", "Cu", "Cu", "Cu", "Cu", "Cu", "Cu", "Cu", "Cu", "Cu", "Cu", "Cu", "Cu", "Cu", "Cu", "Cu", "Cu", "Cu", "Cu", "Cu", "Ir", "Cu", "Cu", "Cu", "Cu", "Cu", "Cu", "Cu"], "cell": [[7.587539, -2.52918, 0.0], [2.52918, 7.587539, 0.0], [0.0, 0.0, 18.470154]], "positions": [[7.260354, 2.408092, 14.952037], [2.287989, 2.34467, 14.952037], [2.276703, 4.948557, 14.732147], [9.852956, 5.023265, 14.952037], [7.408158, -0.096692, 14.950338], [8.618525, 3.665659, 16.680234], [3.52242, 3.702275, 16.680234], [6.051289, 1.135263, 16.680928], [1.012113, 1.154788, 16.752634], [8.61796, 1.173661, 16.680234], [9.850725, 4.940104, 0.010345], [7.326791, -0.097387, 0.010506], [7.343516, 2.40586, 0.010345], [2.29022, 2.427831, 0.010345], [2.276703, 4.948557, 0.005533], [1.012113, 1.154788, 1.735398], [8.623998, 1.174464, 1.808985], [8.619329, 3.659622, 1.808985], [3.521616, 3.708313, 1.808985], [6.055928, 1.134276, 1.810576], [2.302804, 2.348988, 3.549375], [2.276703, 4.948557, 3.767657], [4.802643, 2.507132, 3.529408], [7.422817, -0.106563, 3.529408], [7.264673, 2.393277, 3.549375], [8.146586, 2.114769, 12.801904], [2.581311, 3.230901, 12.801904], [9.559634, 4.137033, 12.801904], [6.523962, 0.200667, 12.798356], [1.012113, 1.154788, 13.025955], [2.276703, 4.948557, 10.998395], [4.32106, 3.434336, 11.069145], [6.321658, 1.949073, 11.074812], [8.35002, 0.37502, 11.069145], [7.819885, 3.933599, 11.069145], [6.613094, 0.157991, 9.284023], [1.012113, 1.154788, 9.260231], [8.083152, 2.174956, 9.260716], [2.521124, 3.167467, 9.260716], [9.619821, 4.200467, 9.260716], [8.3469, 0.381, 7.446654], [2.730262, 1.409723, 7.441604], [2.276703, 4.948557, 7.52446], [4.31508, 3.431215, 7.446654], [6.325407, 1.965819, 7.441604], [2.552893, 3.233523, 5.711417], [9.588052, 4.134411, 5.711417], [6.53978, 0.230216, 5.669326], [1.012113, 1.154788, 5.476844], [8.149208, 2.143187, 5.711417], [2.203607, -0.122913, 14.950338], [7.348173, 4.875461, 14.950338], [4.805882, -0.109802, 14.72859], [4.792772, 2.492473, 14.950338], [4.880591, 4.959843, 14.952037], [3.560817, 1.135604, 16.680928], [6.050948, -1.355209, 16.680928], [3.522985, 6.194274, 16.680234], [6.070472, 3.683967, 16.752634], [6.089656, 6.232672, 16.680928], [4.793467, 2.411106, 0.010506], [4.797429, 4.962074, 0.010345], [2.284974, -0.122218, 0.010506], [7.347478, 4.956828, 0.010506], [4.805882, -0.109802, 0.011907], [6.070472, 3.683967, 1.735398], [6.085017, 6.233659, 1.810576], [3.561804, 1.140243, 1.810576], [6.049961, -1.359848, 1.810576], [3.516947, 6.19347, 1.808985], [7.338302, 4.860802, 3.529408], [4.805882, -0.109802, 3.738428], [9.838141, 5.018947, 3.549375], [4.876272, 4.974658, 3.549375], [2.188948, -0.113042, 3.529408], [3.087802, -0.420272, 12.798356], [7.645532, 5.759657, 12.798356], [4.495413, 1.608278, 12.798356], [3.994359, 5.253165, 12.801904], [6.070472, 3.683967, 13.025955], [4.805882, -0.109802, 11.000424], [6.864757, -1.625578, 11.074812], [3.790925, 6.992915, 11.069145], [5.819287, 5.418862, 11.074812], [2.747008, 1.405974, 11.074812], [4.057793, 5.192979, 9.260716], [6.070472, 3.683967, 9.260231], [2.99867, -0.377596, 9.284023], [7.602856, 5.670525, 9.284023], [4.538089, 1.69741, 9.284023], [5.815538, 5.402116, 7.441604], [7.825865, 3.93672, 7.446654], [4.805882, -0.109802, 7.515522], [6.881503, -1.629327, 7.441604], [3.794045, 6.986935, 7.446654], [7.67508, 5.743839, 5.669326], [4.465865, 1.624095, 5.669326], [3.991737, 5.224748, 5.711417], [6.070472, 3.683967, 5.476844], [3.071985, -0.44982, 5.669326]]}}], "run_times": ["r²SCAN equation of state in the DFT code (1 atoms): 16 s on 16 vCPUs (Intel Xeon).", "vibrations with the learned potential PET-OMat (108 atoms): 66 s on 16 vCPUs (Intel Xeon).", "search for sites, and vibrations, with the learned potential PET-OMat, 4 runs (88 to 108 atoms): 88 to 212 s each on 16 vCPUs (AMD EPYC, Intel Xeon).", "r²SCAN relaxation, 14 runs (88 to 108 atoms): 35 to 732 s each on 16 vCPUs (AMD EPYC, Intel Xeon).", "search for the boundary's structure with the learned potential PET-OMat, 3 runs (88 to 100 atoms): 44 to 54 s each on 16 vCPUs (Intel Xeon)."]}